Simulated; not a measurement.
{"material": "Al in Ni at 650 K", "family": "solutes at the grain boundaries of a chip's metals", "design": {"metal": "Ni", "solute": "Al", "kelvin": 650}, "subject": "A solute's segregation to high-angle grain boundaries of a metal", "method": "The DFT code: r²SCAN with PAW at 420 eV and Gaussian smearing of 0.2 eV, extrapolated to none, with spin where the host is Ni, and a starting spin on solutes that may keep one. One solute lies in a cube of 108 atoms, or at one of three high-angle boundaries in a periodic bicrystal of 88 to 100. The learned potential PET-OMat (or PET-MAD, for O and F in Ni) picks up to four sites at each, and DFT relaxes them. The boundaries' widths, the harmonic vibrations and the thermal expansion come from such a potential. White and Coghlan's isotherm combines the sites. Each energy is corrected, from DFT's stress, for the strain that the cell would release if the grain could swell or the boundary widen. The boundary's stiffness is the potential's.", "check_against_measurements": {"summary": "Fourteen pairs, eleven in Cu or Ni and one each in Al, Pt and Nb, were compared with tracer diffusion, Auger spectra, microanalysis and boundary energies (among them Divinski and co-workers' on Ag, Bi, Ge and Ni in Cu), whose methods can differ by 0.3 eV, and by 0.9 for Fe in Cu. The change between two solutes, which was tested only in Cu and Ni, was 0.28 eV off, against 0.46 for predicting no change (in Cu alone, 0.27 against 0.34), with 17 of 18 large changes in the right direction, and our values were on average 0.2 eV too strong, and up to 0.5, or 0.7 for Co in Nb, a metal that isn't offered because one of our boundaries in it is unsound. The measured values were about 0.6 of ours, so the error grows with the strength, and none stronger than −1.1 eV was checked outside Fe. In Fe, which isn't offered, ten pairs did worse than predicting no change (0.55 against 0.35). Six more pairs, whose measurements are probably only bounds, came out 0.2 to 0.7 eV stronger than those, and nothing checks a solute in Ag, the deepest site or the added volume. The clean boundaries' energies, which the reports print, failed a check against hot metals (0.92 J/m² in Cu, against 0.63).", "properties": {"free energy of segregation to the boundaries": {"bar": "missed, with an error in a change of 0.28 eV on the fourteen pairs that we picked after seeing the measurements and before calculating, which is just at the bar and beats the 0.46 of predicting no change, and of 0.47 eV, with 12 of 18 large changes in the right direction, under the rules as first written, where predicting no change gives 0.39", "least_change_taken_as_resolved": "0.55 eV"}}, "failed": {"a clean boundary's energy": "an error in a change of 0.60 in the logarithm, against a bar of 0.30 and 0.50 for predicting no change"}}, "limits": "Three ordered boundaries stand for a polycrystal's. The sites fill independently, so solutes neither attract nor repel one another, beyond their own images 7 to 10 Å away. Whether the solute would dissolve or precipitate isn't tested. A site is set aside if the boundary rebuilds around it and stays so without the solute. In the small cell one grain can slide about 1 Å towards a solute. Such sites are kept, and their number is rough. A solute with no preference comes out near −0.05 eV, since the sites that are counted can make several monolayers. A solute with spin starts from one state in each cell, and no lower one is sought. In test cells of non-magnetic metals, of which only Cu's had a grain boundary, other starts lowered none by more than 0.13 eV, except Co in Au (0.7 eV).", "values": [{"property": "volume that one dissolved atom adds", "value": 1.795, "unit": "Å³"}, {"property": "free energy of segregation to the boundaries", "value": -0.144, "unit": "eV"}, {"property": "segregation energy at the deepest site that was calculated", "value": -0.189, "unit": "eV"}], "free_energy_of_segregation_eV_by_kelvin": {"400": -0.131, "500": -0.136, "600": -0.141, "700": -0.148, "800": -0.154, "900": -0.161}, "report": "Ni is fcc here, with a = 3.478 Å and a bulk modulus of 220 GPa, and is ferromagnetic, with 0.80 µB an atom.\nIn the grain, Al (in place of one Ni, 12 neighbours at 2.47 Å and the next at 3.48) changes the volume by +1.80 Å³, or +17% of one Ni atom's. The learned potential PET-OMat relaxed that cell, and r²SCAN's forces on it were too small to ask for a further step.\nThe energy to move one Al from the grain to each site, without vibrations, so that a negative one attracts it. The learned potential PET-OMat picked and first relaxed these sites, and r²SCAN in the DFT code relaxed them further wherever its forces asked for that. A site's number names a place in that clean boundary, and is the same for every solute in this metal. Its count can take in other sites that are nearly alike.\n  Σ5(210) tilt, clean 1.42 J/m² at 0 K:\n    -0.16 eV, counted as 7.4 sites/nm² (in place of one Ni, 0.0 Å from site 3, 12 neighbours at 2.55–2.64 Å and the next at 3.44)\n    -0.09 eV, counted as 14.8 sites/nm² (in place of one Ni, 0.1 Å from site 2, 11 neighbours at 2.41–2.64 Å and the next at 3.13)\n    -0.01 eV, counted as 14.8 sites/nm² (in place of one Ni, 0.0 Å from site 1, with like sites only 2.18 Å apart, 10 neighbours at 2.22–2.60 Å and the next at 3.36)\n  Σ9(221) tilt, clean 1.30 J/m² at 0 K:\n    -0.08 eV, counted as 11.0 sites/nm² (in place of one Ni, 0.0 Å from site 6, with like sites only 2.45 Å apart, 12 neighbours at 2.46–2.53 Å and the next at 3.40)\n    -0.05 eV, counted as 11.0 sites/nm² (in place of one Ni, 0.1 Å from site 2, with like sites only 2.46 Å apart, 11 neighbours at 2.31–2.83 Å and the next at 3.30)\n    -0.05 eV, counted as 11.0 sites/nm² (in place of one Ni, 0.1 Å from site 3, with like sites only 2.46 Å apart, 11 neighbours at 2.43–2.57 Å and the next at 2.93)\n  Σ5(100) twist, clean 1.24 J/m² at 0 K:\n    -0.19 eV, counted as 6.6 sites/nm² (in place of one Ni, 0.0 Å from site 2, 12 neighbours at 2.55–2.56 Å and the next at 3.42)\n    -0.11 eV, counted as 26.4 sites/nm² (in place of one Ni, 0.1 Å from site 1, with like sites only 2.27 Å apart, 10 neighbours at 2.30–2.58 Å and the next at 3.02)\n    -0.05 eV, counted as 26.4 sites/nm² (in place of one Ni, 0.0 Å from site 3, with like sites only 2.43 Å apart, 12 neighbours at 2.43–2.56 Å and the next at 3.41)\nTo the three boundaries together, at 650 K and a quarter of a monolayer, the free energy of segregation is -0.14 eV. It would be -0.15 without the vibrations and thermal expansion, which are the learned potential's, on the structures that it relaxed.", "cells": [{"cell": "clean grain", "dft_version": "0.2.0", "k_mesh": [6, 6, 6], "energy_eV": -631290.782181443, "stress_GPa": [[-0.0694, 0.0, 0.0], [0.0, -0.0694, -0.0], [0.0, -0.0, -0.0694]], "total_site_moment_bohr_magnetons": 86.29, "start_made_by": "the ideal lattice", "start_angstrom": {"symbols": ["Ni", "Ni", "Ni", "Ni", "Ni", "Ni", "Ni", "Ni", "Ni", "Ni", "Ni", "Ni", "Ni", "Ni", "Ni", "Ni", "Ni", "Ni", "Ni", "Ni", "Ni", "Ni", "Ni", "Ni", "Ni", "Ni", "Ni", "Ni", "Ni", "Ni", "Ni", "Ni", "Ni", "Ni", "Ni", "Ni", "Ni", "Ni", "Ni", "Ni", "Ni", "Ni", "Ni", "Ni", "Ni", "Ni", "Ni", "Ni", "Ni", "Ni", "Ni", "Ni", "Ni", "Ni", "Ni", "Ni", "Ni", "Ni", "Ni", "Ni", "Ni", "Ni", "Ni", "Ni", "Ni", "Ni", "Ni", "Ni", "Ni", "Ni", "Ni", "Ni", "Ni", "Ni", "Ni", "Ni", "Ni", "Ni", "Ni", "Ni", "Ni", "Ni", "Ni", "Ni", "Ni", "Ni", "Ni", "Ni", "Ni", "Ni", "Ni", "Ni", "Ni", "Ni", "Ni", "Ni", "Ni", "Ni", "Ni", "Ni", "Ni", "Ni", "Ni", "Ni", "Ni", "Ni", "Ni", "Ni"], "cell": [[10.4352, 0.0, 0.0], [0.0, 10.4352, 0.0], [0.0, 0.0, 10.4352]], "positions": [[0.0, 0.0, 0.0], [0.0, 1.7392, 1.7392], [1.7392, 0.0, 1.7392], [1.7392, 1.7392, 0.0], [0.0, 0.0, 3.4784], [0.0, 1.7392, 5.2176], [1.7392, 0.0, 5.2176], [1.7392, 1.7392, 3.4784], [0.0, 0.0, 6.9568], [0.0, 1.7392, 8.696], [1.7392, 0.0, 8.696], [1.7392, 1.7392, 6.9568], [0.0, 3.4784, 0.0], [0.0, 5.2176, 1.7392], [1.7392, 3.4784, 1.7392], [1.7392, 5.2176, 0.0], [0.0, 3.4784, 3.4784], [0.0, 5.2176, 5.2176], [1.7392, 3.4784, 5.2176], [1.7392, 5.2176, 3.4784], [0.0, 3.4784, 6.9568], [0.0, 5.2176, 8.696], [1.7392, 3.4784, 8.696], [1.7392, 5.2176, 6.9568], [0.0, 6.9568, 0.0], [0.0, 8.696, 1.7392], [1.7392, 6.9568, 1.7392], [1.7392, 8.696, 0.0], [0.0, 6.9568, 3.4784], [0.0, 8.696, 5.2176], [1.7392, 6.9568, 5.2176], [1.7392, 8.696, 3.4784], [0.0, 6.9568, 6.9568], [0.0, 8.696, 8.696], [1.7392, 6.9568, 8.696], [1.7392, 8.696, 6.9568], [3.4784, 0.0, 0.0], [3.4784, 1.7392, 1.7392], [5.2176, 0.0, 1.7392], [5.2176, 1.7392, 0.0], [3.4784, 0.0, 3.4784], [3.4784, 1.7392, 5.2176], [5.2176, 0.0, 5.2176], [5.2176, 1.7392, 3.4784], [3.4784, 0.0, 6.9568], [3.4784, 1.7392, 8.696], [5.2176, 0.0, 8.696], [5.2176, 1.7392, 6.9568], [3.4784, 3.4784, 0.0], [3.4784, 5.2176, 1.7392], [5.2176, 3.4784, 1.7392], [5.2176, 5.2176, 0.0], [3.4784, 3.4784, 3.4784], [3.4784, 5.2176, 5.2176], [5.2176, 3.4784, 5.2176], [5.2176, 5.2176, 3.4784], [3.4784, 3.4784, 6.9568], [3.4784, 5.2176, 8.696], [5.2176, 3.4784, 8.696], [5.2176, 5.2176, 6.9568], [3.4784, 6.9568, 0.0], [3.4784, 8.696, 1.7392], [5.2176, 6.9568, 1.7392], [5.2176, 8.696, 0.0], [3.4784, 6.9568, 3.4784], [3.4784, 8.696, 5.2176], [5.2176, 6.9568, 5.2176], [5.2176, 8.696, 3.4784], [3.4784, 6.9568, 6.9568], [3.4784, 8.696, 8.696], [5.2176, 6.9568, 8.696], [5.2176, 8.696, 6.9568], [6.9568, 0.0, 0.0], [6.9568, 1.7392, 1.7392], [8.696, 0.0, 1.7392], [8.696, 1.7392, 0.0], [6.9568, 0.0, 3.4784], [6.9568, 1.7392, 5.2176], [8.696, 0.0, 5.2176], [8.696, 1.7392, 3.4784], [6.9568, 0.0, 6.9568], [6.9568, 1.7392, 8.696], [8.696, 0.0, 8.696], [8.696, 1.7392, 6.9568], [6.9568, 3.4784, 0.0], [6.9568, 5.2176, 1.7392], [8.696, 3.4784, 1.7392], [8.696, 5.2176, 0.0], [6.9568, 3.4784, 3.4784], [6.9568, 5.2176, 5.2176], [8.696, 3.4784, 5.2176], [8.696, 5.2176, 3.4784], [6.9568, 3.4784, 6.9568], [6.9568, 5.2176, 8.696], [8.696, 3.4784, 8.696], [8.696, 5.2176, 6.9568], [6.9568, 6.9568, 0.0], [6.9568, 8.696, 1.7392], [8.696, 6.9568, 1.7392], [8.696, 8.696, 0.0], [6.9568, 6.9568, 3.4784], [6.9568, 8.696, 5.2176], [8.696, 6.9568, 5.2176], [8.696, 8.696, 3.4784], [6.9568, 6.9568, 6.9568], [6.9568, 8.696, 8.696], [8.696, 6.9568, 8.696], [8.696, 8.696, 6.9568]]}, "relaxed_by_dft_angstrom": {"symbols": ["Ni", "Ni", "Ni", "Ni", "Ni", "Ni", "Ni", "Ni", "Ni", "Ni", "Ni", "Ni", "Ni", "Ni", "Ni", "Ni", "Ni", "Ni", "Ni", "Ni", "Ni", "Ni", "Ni", "Ni", "Ni", "Ni", "Ni", "Ni", "Ni", "Ni", "Ni", "Ni", "Ni", "Ni", "Ni", "Ni", "Ni", "Ni", "Ni", "Ni", "Ni", "Ni", "Ni", "Ni", "Ni", "Ni", "Ni", "Ni", "Ni", "Ni", "Ni", "Ni", "Ni", "Ni", "Ni", "Ni", "Ni", "Ni", "Ni", "Ni", "Ni", "Ni", "Ni", "Ni", "Ni", "Ni", "Ni", "Ni", "Ni", "Ni", "Ni", "Ni", "Ni", "Ni", "Ni", "Ni", "Ni", "Ni", "Ni", "Ni", "Ni", "Ni", "Ni", "Ni", "Ni", "Ni", "Ni", "Ni", "Ni", "Ni", "Ni", "Ni", "Ni", "Ni", "Ni", "Ni", "Ni", "Ni", "Ni", "Ni", "Ni", "Ni", "Ni", "Ni", "Ni", "Ni", "Ni", "Ni"], "cell": [[10.4352, 0.0, 0.0], [0.0, 10.4352, 0.0], [0.0, 0.0, 10.4352]], "positions": [[-0.0, -0.0, -0.0], [-0.0, 1.7392, 1.7392], [1.7392, -0.0, 1.7392], [1.7392, 1.7392, -0.0], [-0.0, -0.0, 3.4784], [-0.0, 1.7392, 5.2176], [1.7392, -0.0, 5.2176], [1.7392, 1.7392, 3.4784], [-0.0, -0.0, 6.9568], [-0.0, 1.7392, 8.696], [1.7392, -0.0, 8.696], [1.7392, 1.7392, 6.9568], [-0.0, 3.4784, -0.0], [-0.0, 5.2176, 1.7392], [1.7392, 3.4784, 1.7392], [1.7392, 5.2176, -0.0], [-0.0, 3.4784, 3.4784], [-0.0, 5.2176, 5.2176], [1.7392, 3.4784, 5.2176], [1.7392, 5.2176, 3.4784], [-0.0, 3.4784, 6.9568], [-0.0, 5.2176, 8.696], [1.7392, 3.4784, 8.696], [1.7392, 5.2176, 6.9568], [-0.0, 6.9568, -0.0], [-0.0, 8.696, 1.7392], [1.7392, 6.9568, 1.7392], [1.7392, 8.696, -0.0], [-0.0, 6.9568, 3.4784], [-0.0, 8.696, 5.2176], [1.7392, 6.9568, 5.2176], [1.7392, 8.696, 3.4784], [-0.0, 6.9568, 6.9568], [-0.0, 8.696, 8.696], [1.7392, 6.9568, 8.696], [1.7392, 8.696, 6.9568], [3.4784, -0.0, -0.0], [3.4784, 1.7392, 1.7392], [5.2176, -0.0, 1.7392], [5.2176, 1.7392, -0.0], [3.4784, -0.0, 3.4784], [3.4784, 1.7392, 5.2176], [5.2176, -0.0, 5.2176], [5.2176, 1.7392, 3.4784], [3.4784, -0.0, 6.9568], [3.4784, 1.7392, 8.696], [5.2176, -0.0, 8.696], [5.2176, 1.7392, 6.9568], [3.4784, 3.4784, -0.0], [3.4784, 5.2176, 1.7392], [5.2176, 3.4784, 1.7392], [5.2176, 5.2176, -0.0], [3.4784, 3.4784, 3.4784], [3.4784, 5.2176, 5.2176], [5.2176, 3.4784, 5.2176], [5.2176, 5.2176, 3.4784], [3.4784, 3.4784, 6.9568], [3.4784, 5.2176, 8.696], [5.2176, 3.4784, 8.696], [5.2176, 5.2176, 6.9568], [3.4784, 6.9568, -0.0], [3.4784, 8.696, 1.7392], [5.2176, 6.9568, 1.7392], [5.2176, 8.696, -0.0], [3.4784, 6.9568, 3.4784], [3.4784, 8.696, 5.2176], [5.2176, 6.9568, 5.2176], [5.2176, 8.696, 3.4784], [3.4784, 6.9568, 6.9568], [3.4784, 8.696, 8.696], [5.2176, 6.9568, 8.696], [5.2176, 8.696, 6.9568], [6.9568, -0.0, -0.0], [6.9568, 1.7392, 1.7392], [8.696, -0.0, 1.7392], [8.696, 1.7392, -0.0], [6.9568, -0.0, 3.4784], [6.9568, 1.7392, 5.2176], [8.696, -0.0, 5.2176], [8.696, 1.7392, 3.4784], [6.9568, -0.0, 6.9568], [6.9568, 1.7392, 8.696], [8.696, -0.0, 8.696], [8.696, 1.7392, 6.9568], [6.9568, 3.4784, -0.0], [6.9568, 5.2176, 1.7392], [8.696, 3.4784, 1.7392], [8.696, 5.2176, -0.0], [6.9568, 3.4784, 3.4784], [6.9568, 5.2176, 5.2176], [8.696, 3.4784, 5.2176], [8.696, 5.2176, 3.4784], [6.9568, 3.4784, 6.9568], [6.9568, 5.2176, 8.696], [8.696, 3.4784, 8.696], [8.696, 5.2176, 6.9568], [6.9568, 6.9568, -0.0], [6.9568, 8.696, 1.7392], [8.696, 6.9568, 1.7392], [8.696, 8.696, -0.0], [6.9568, 6.9568, 3.4784], [6.9568, 8.696, 5.2176], [8.696, 6.9568, 5.2176], [8.696, 8.696, 3.4784], [6.9568, 6.9568, 6.9568], [6.9568, 8.696, 8.696], [8.696, 6.9568, 8.696], [8.696, 8.696, 6.9568]]}}, {"cell": "grain with one Al", "site": "in place of one Ni, 12 neighbours at 2.47 Å and the next at 3.48", "energy_from_the_grain_eV": 0.0, "dft_version": "0.2.0", "k_mesh": [6, 6, 6], "energy_eV": -625987.3264601398, "stress_GPa": [[-0.4173, 0.0, 0.0], [0.0, -0.4173, -0.0], [0.0, -0.0, -0.4173]], "total_site_moment_bohr_magnetons": 83.83, "start_made_by": "relaxation in the learned potential PET-OMat", "start_angstrom": {"symbols": ["Al", "Ni", "Ni", "Ni", "Ni", "Ni", "Ni", "Ni", "Ni", "Ni", "Ni", "Ni", "Ni", "Ni", "Ni", "Ni", "Ni", "Ni", "Ni", "Ni", "Ni", "Ni", "Ni", "Ni", "Ni", "Ni", "Ni", "Ni", "Ni", "Ni", "Ni", "Ni", "Ni", "Ni", "Ni", "Ni", "Ni", "Ni", "Ni", "Ni", "Ni", "Ni", "Ni", "Ni", "Ni", "Ni", "Ni", "Ni", "Ni", "Ni", "Ni", "Ni", "Ni", "Ni", "Ni", "Ni", "Ni", "Ni", "Ni", "Ni", "Ni", "Ni", "Ni", "Ni", "Ni", "Ni", "Ni", "Ni", "Ni", "Ni", "Ni", "Ni", "Ni", "Ni", "Ni", "Ni", "Ni", "Ni", "Ni", "Ni", "Ni", "Ni", "Ni", "Ni", "Ni", "Ni", "Ni", "Ni", "Ni", "Ni", "Ni", "Ni", "Ni", "Ni", "Ni", "Ni", "Ni", "Ni", "Ni", "Ni", "Ni", "Ni", "Ni", "Ni", "Ni", "Ni", "Ni", "Ni"], "cell": [[10.4352, 0.0, 0.0], [0.0, 10.4352, 0.0], [0.0, 0.0, 10.4352]], "positions": [[0.001142, 0.002503, 0.005775], [0.001142, 1.751975, 1.755246], [1.750613, 0.002503, 1.755246], [1.750613, 1.751975, 0.005775], [0.001142, 0.002503, 3.482323], [0.001142, 1.74245, 5.223375], [1.741088, 0.002503, 5.223375], [1.741578, 1.74294, 3.485742], [0.001142, 0.002503, 6.964427], [0.001142, 1.751975, 8.691504], [1.750613, 0.002503, 8.691504], [1.741578, 1.74294, 6.961008], [0.001142, 3.479052, 0.005775], [0.001142, 5.220103, 1.745722], [1.741578, 3.48247, 1.746212], [1.741088, 5.220103, 0.005775], [0.001142, 3.490624, 3.493896], [0.001142, 5.220103, 5.223375], [1.743411, 3.481513, 5.223375], [1.743411, 5.220103, 3.484785], [0.001142, 3.490624, 6.952854], [0.001142, 5.220103, 8.701028], [1.741578, 3.48247, 8.700538], [1.743411, 5.220103, 6.961965], [0.001142, 6.961155, 0.005775], [0.001142, 8.688232, 1.755246], [1.741578, 6.957736, 1.746212], [1.750613, 8.688232, 0.005775], [0.001142, 6.949582, 3.493896], [0.001142, 8.697756, 5.223375], [1.743411, 6.958693, 5.223375], [1.741578, 8.697266, 3.485742], [0.001142, 6.949582, 6.952854], [0.001142, 8.688232, 8.691504], [1.741578, 6.957736, 8.700538], [1.741578, 8.697266, 6.961008], [3.47769, 0.002503, 0.005775], [3.481109, 1.74294, 1.746212], [5.218742, 0.002503, 1.745722], [5.218742, 1.74245, 0.005775], [3.489263, 0.002503, 3.493896], [3.480151, 1.744772, 5.223375], [5.218742, 0.002503, 5.223375], [5.218742, 1.744772, 3.484785], [3.489263, 0.002503, 6.952854], [3.481109, 1.74294, 8.700538], [5.218742, 0.002503, 8.701028], [5.218742, 1.744772, 6.961965], [3.489263, 3.490624, 0.005775], [3.480151, 5.220103, 1.748044], [5.218742, 3.481513, 1.748044], [5.218742, 5.220103, 0.005775], [3.479245, 3.480607, 3.483879], [3.480852, 5.220103, 5.223375], [5.218742, 3.482213, 5.223375], [5.218742, 5.220103, 3.485485], [3.479245, 3.480607, 6.962872], [3.480151, 5.220103, 8.698706], [5.218742, 3.481513, 8.698706], [5.218742, 5.220103, 6.961265], [3.489263, 6.949582, 0.005775], [3.481109, 8.697266, 1.746212], [5.218742, 6.958693, 1.748044], [5.218742, 8.697756, 0.005775], [3.479245, 6.9596, 3.483879], [3.480151, 8.695434, 5.223375], [5.218742, 6.957993, 5.223375], [5.218742, 8.695434, 3.484785], [3.479245, 6.9596, 6.962872], [3.481109, 8.697266, 8.700538], [5.218742, 6.958693, 8.698706], [5.218742, 8.695434, 6.961965], [6.959793, 0.002503, 0.005775], [6.956375, 1.74294, 1.746212], [8.68687, 0.002503, 1.755246], [8.68687, 1.751975, 0.005775], [6.948221, 0.002503, 3.493896], [6.957332, 1.744772, 5.223375], [8.696395, 0.002503, 5.223375], [8.695905, 1.74294, 3.485742], [6.948221, 0.002503, 6.952854], [6.956375, 1.74294, 8.700538], [8.68687, 0.002503, 8.691504], [8.695905, 1.74294, 6.961008], [6.948221, 3.490624, 0.005775], [6.957332, 5.220103, 1.748044], [8.695905, 3.48247, 1.746212], [8.696395, 5.220103, 0.005775], [6.958238, 3.480607, 3.483879], [6.956632, 5.220103, 5.223375], [8.694073, 3.481513, 5.223375], [8.694073, 5.220103, 3.484785], [6.958238, 3.480607, 6.962872], [6.957332, 5.220103, 8.698706], [8.695905, 3.48247, 8.700538], [8.694073, 5.220103, 6.961965], [6.948221, 6.949582, 0.005775], [6.956375, 8.697266, 1.746212], [8.695905, 6.957736, 1.746212], [8.68687, 8.688232, 0.005775], [6.958238, 6.9596, 3.483879], [6.957332, 8.695434, 5.223375], [8.694073, 6.958693, 5.223375], [8.695905, 8.697266, 3.485742], [6.958238, 6.9596, 6.962872], [6.956375, 8.697266, 8.700538], [8.695905, 6.957736, 8.700538], [8.695905, 8.697266, 6.961008]]}, "relaxed_by_dft_angstrom": {"symbols": ["Al", "Ni", "Ni", "Ni", "Ni", "Ni", "Ni", "Ni", "Ni", "Ni", "Ni", "Ni", "Ni", "Ni", "Ni", "Ni", "Ni", "Ni", "Ni", "Ni", "Ni", "Ni", "Ni", "Ni", "Ni", "Ni", "Ni", "Ni", "Ni", "Ni", "Ni", "Ni", "Ni", "Ni", "Ni", "Ni", "Ni", "Ni", "Ni", "Ni", "Ni", "Ni", "Ni", "Ni", "Ni", "Ni", "Ni", "Ni", "Ni", "Ni", "Ni", "Ni", "Ni", "Ni", "Ni", "Ni", "Ni", "Ni", "Ni", "Ni", "Ni", "Ni", "Ni", "Ni", "Ni", "Ni", "Ni", "Ni", "Ni", "Ni", "Ni", "Ni", "Ni", "Ni", "Ni", "Ni", "Ni", "Ni", "Ni", "Ni", "Ni", "Ni", "Ni", "Ni", "Ni", "Ni", "Ni", "Ni", "Ni", "Ni", "Ni", "Ni", "Ni", "Ni", "Ni", "Ni", "Ni", "Ni", "Ni", "Ni", "Ni", "Ni", "Ni", "Ni", "Ni", "Ni", "Ni", "Ni"], "cell": [[10.4352, 0.0, 0.0], [0.0, 10.4352, 0.0], [0.0, 0.0, 10.4352]], "positions": [[0.001142, 0.002503, 0.005775], [0.001142, 1.751974, 1.755246], [1.750613, 0.002503, 1.755246], [1.750613, 1.751974, 0.005775], [0.001142, 0.002503, 3.482323], [0.001142, 1.74245, 5.223375], [1.741089, 0.002503, 5.223375], [1.741579, 1.74294, 3.485742], [0.001142, 0.002503, 6.964427], [0.001142, 1.751974, 8.691504], [1.750613, 0.002503, 8.691504], [1.741579, 1.74294, 6.961008], [0.001142, 3.479051, 0.005775], [0.001142, 5.220103, 1.745722], [1.741579, 3.48247, 1.746212], [1.741089, 5.220103, 0.005775], [0.001142, 3.490624, 3.493896], [0.001142, 5.220103, 5.223375], [1.743411, 3.481513, 5.223375], [1.743411, 5.220103, 3.484785], [0.001142, 3.490624, 6.952854], [0.001142, 5.220103, 8.701028], [1.741579, 3.48247, 8.700538], [1.743411, 5.220103, 6.961965], [0.001142, 6.961155, 0.005775], [0.001142, 8.688232, 1.755246], [1.741579, 6.957736, 1.746212], [1.750613, 8.688232, 0.005775], [0.001142, 6.949582, 3.493896], [0.001142, 8.697756, 5.223375], [1.743411, 6.958693, 5.223375], [1.741579, 8.697266, 3.485742], [0.001142, 6.949582, 6.952854], [0.001142, 8.688232, 8.691504], [1.741579, 6.957736, 8.700538], [1.741579, 8.697266, 6.961008], [3.47769, 0.002503, 0.005775], [3.481109, 1.74294, 1.746212], [5.218742, 0.002503, 1.745722], [5.218742, 1.74245, 0.005775], [3.489263, 0.002503, 3.493896], [3.480152, 1.744772, 5.223375], [5.218742, 0.002503, 5.223375], [5.218742, 1.744772, 3.484785], [3.489263, 0.002503, 6.952854], [3.481109, 1.74294, 8.700538], [5.218742, 0.002503, 8.701028], [5.218742, 1.744772, 6.961965], [3.489263, 3.490624, 0.005775], [3.480152, 5.220103, 1.748044], [5.218742, 3.481513, 1.748044], [5.218742, 5.220103, 0.005775], [3.479245, 3.480607, 3.483879], [3.480852, 5.220103, 5.223375], [5.218742, 3.482213, 5.223375], [5.218742, 5.220103, 3.485485], [3.479245, 3.480607, 6.962872], [3.480152, 5.220103, 8.698706], [5.218742, 3.481513, 8.698706], [5.218742, 5.220103, 6.961265], [3.489263, 6.949582, 0.005775], [3.481109, 8.697266, 1.746212], [5.218742, 6.958693, 1.748044], [5.218742, 8.697756, 0.005775], [3.479245, 6.9596, 3.483879], [3.480152, 8.695434, 5.223375], [5.218742, 6.957993, 5.223375], [5.218742, 8.695434, 3.484785], [3.479245, 6.9596, 6.962872], [3.481109, 8.697266, 8.700538], [5.218742, 6.958693, 8.698706], [5.218742, 8.695434, 6.961965], [6.959793, 0.002503, 0.005775], [6.956375, 1.74294, 1.746212], [8.68687, 0.002503, 1.755246], [8.68687, 1.751974, 0.005775], [6.948221, 0.002503, 3.493896], [6.957332, 1.744772, 5.223375], [8.696395, 0.002503, 5.223375], [8.695905, 1.74294, 3.485742], [6.948221, 0.002503, 6.952854], [6.956375, 1.74294, 8.700538], [8.68687, 0.002503, 8.691504], [8.695905, 1.74294, 6.961008], [6.948221, 3.490624, 0.005775], [6.957332, 5.220103, 1.748044], [8.695905, 3.48247, 1.746212], [8.696395, 5.220103, 0.005775], [6.958238, 3.480607, 3.483879], [6.956632, 5.220103, 5.223375], [8.694073, 3.481513, 5.223375], [8.694073, 5.220103, 3.484785], [6.958238, 3.480607, 6.962872], [6.957332, 5.220103, 8.698706], [8.695905, 3.48247, 8.700538], [8.694073, 5.220103, 6.961965], [6.948221, 6.949582, 0.005775], [6.956375, 8.697266, 1.746212], [8.695905, 6.957736, 1.746212], [8.68687, 8.688232, 0.005775], [6.958238, 6.9596, 3.483879], [6.957332, 8.695434, 5.223375], [8.694073, 6.958693, 5.223375], [8.695905, 8.697266, 3.485742], [6.958238, 6.9596, 6.962872], [6.956375, 8.697266, 8.700538], [8.695905, 6.957736, 8.700538], [8.695905, 8.697266, 6.961008]]}}, {"cell": "clean Σ5(210) tilt boundary", "dft_version": "0.2.0", "k_mesh": [5, 4, 2], "energy_eV": -514375.4687607335, "stress_GPa": [[2.1371, 0.0001, -0.1348], [0.0001, 3.2277, -0.0637], [-0.1348, -0.0637, -0.5934]], "total_site_moment_bohr_magnetons": 72.12, "start_made_by": "relaxation in the learned potential PET-OMat", "start_angstrom": {"symbols": ["Ni", "Ni", "Ni", "Ni", "Ni", "Ni", "Ni", "Ni", "Ni", "Ni", "Ni", "Ni", "Ni", "Ni", "Ni", "Ni", "Ni", "Ni", "Ni", "Ni", "Ni", "Ni", "Ni", "Ni", "Ni", "Ni", "Ni", "Ni", "Ni", "Ni", "Ni", "Ni", "Ni", "Ni", "Ni", "Ni", "Ni", "Ni", "Ni", "Ni", "Ni", "Ni", "Ni", "Ni", "Ni", "Ni", "Ni", "Ni", "Ni", "Ni", "Ni", "Ni", "Ni", "Ni", "Ni", "Ni", "Ni", "Ni", "Ni", "Ni", "Ni", "Ni", "Ni", "Ni", "Ni", "Ni", "Ni", "Ni", "Ni", "Ni", "Ni", "Ni", "Ni", "Ni", "Ni", "Ni", "Ni", "Ni", "Ni", "Ni", "Ni", "Ni", "Ni", "Ni", "Ni", "Ni", "Ni", "Ni"], "cell": [[6.9568, 0.0, 0.0], [0.0, 7.777939, -0.0], [-0.028987, 1.490772, 17.769768]], "positions": [[1.725689, 1.976491, 14.00694], [3.465594, 3.524766, 14.529342], [1.725414, 5.067471, 15.390601], [1.724205, 2.766764, 16.230009], [3.46329, 4.294978, 16.908952], [6.940482, 1.99427, 17.748361], [1.750888, 2.046204, 0.839851], [3.490792, 3.594479, 1.362253], [3.485547, 1.214253, 2.464736], [1.741833, 2.018969, 4.109696], [1.741341, 7.460923, 3.548519], [6.948535, 8.245686, 12.904457], [1.735941, 1.999016, 11.820674], [3.474649, 3.552001, 11.259497], [3.475516, 1.204352, 10.425096], [1.737266, 2.798121, 9.601908], [1.737673, 8.230225, 8.861344], [3.477462, 2.002513, 8.084547], [1.73902, 3.568457, 7.284646], [1.739609, 1.229714, 6.507849], [3.479215, 2.772849, 5.767285], [3.480165, 0.477648, 4.944097], [3.464889, 5.86546, 14.00694], [5.204794, 7.413736, 14.529342], [3.464614, 8.956441, 15.390601], [3.463405, 6.655733, 16.230009], [5.20249, 8.183947, 16.908952], [1.722882, 5.88324, 17.748361], [3.490088, 5.935173, 0.839851], [5.229992, 7.483448, 1.362253], [5.224747, 5.103223, 2.464736], [3.481033, 5.907939, 4.109696], [3.480541, 3.571954, 3.548519], [1.730935, 4.356716, 12.904457], [3.475141, 5.887986, 11.820674], [5.213849, 7.44097, 11.259497], [5.214716, 5.093322, 10.425096], [3.476466, 6.68709, 9.601908], [3.476873, 4.341256, 8.861344], [5.216662, 5.891482, 8.084547], [3.47822, 7.457426, 7.284646], [3.478809, 5.118683, 6.507849], [5.218415, 6.661819, 5.767285], [5.219365, 4.366617, 4.944097], [5.204089, 1.976491, 14.00694], [6.943994, 3.524766, 14.529342], [5.203814, 5.067471, 15.390601], [5.202605, 2.766764, 16.230009], [6.94169, 4.294978, 16.908952], [3.462082, 1.99427, 17.748361], [5.229288, 2.046204, 0.839851], [6.969192, 3.594479, 1.362253], [6.963947, 1.214253, 2.464736], [5.220233, 2.018969, 4.109696], [5.219741, 7.460923, 3.548519], [3.470135, 8.245686, 12.904457], [5.214341, 1.999016, 11.820674], [6.953049, 3.552001, 11.259497], [6.953916, 1.204352, 10.425096], [5.215666, 2.798121, 9.601908], [5.216073, 8.230225, 8.861344], [6.955862, 2.002513, 8.084547], [5.21742, 3.568457, 7.284646], [5.218009, 1.229714, 6.507849], [6.957615, 2.772849, 5.767285], [6.958565, 0.477648, 4.944097], [6.943289, 5.86546, 14.00694], [1.726394, 7.413736, 14.529342], [6.943014, 8.956441, 15.390601], [6.941805, 6.655733, 16.230009], [1.72409, 8.183947, 16.908952], [5.201282, 5.88324, 17.748361], [6.968488, 5.935173, 0.839851], [1.751592, 7.483448, 1.362253], [1.746347, 5.103223, 2.464736], [6.959433, 5.907939, 4.109696], [6.958941, 3.571954, 3.548519], [5.209335, 4.356716, 12.904457], [6.953541, 5.887986, 11.820674], [1.735449, 7.44097, 11.259497], [1.736316, 5.093322, 10.425096], [6.954866, 6.68709, 9.601908], [6.955273, 4.341256, 8.861344], [1.738262, 5.891482, 8.084547], [6.95662, 7.457426, 7.284646], [6.957209, 5.118683, 6.507849], [1.740015, 6.661819, 5.767285], [1.740965, 4.366617, 4.944097]]}, "relaxed_by_dft_angstrom": {"symbols": ["Ni", "Ni", "Ni", "Ni", "Ni", "Ni", "Ni", "Ni", "Ni", "Ni", "Ni", "Ni", "Ni", "Ni", "Ni", "Ni", "Ni", "Ni", "Ni", "Ni", "Ni", "Ni", "Ni", "Ni", "Ni", "Ni", "Ni", "Ni", "Ni", "Ni", "Ni", "Ni", "Ni", "Ni", "Ni", "Ni", "Ni", "Ni", "Ni", "Ni", "Ni", "Ni", "Ni", "Ni", "Ni", "Ni", "Ni", "Ni", "Ni", "Ni", "Ni", "Ni", "Ni", "Ni", "Ni", "Ni", "Ni", "Ni", "Ni", "Ni", "Ni", "Ni", "Ni", "Ni", "Ni", "Ni", "Ni", "Ni", "Ni", "Ni", "Ni", "Ni", "Ni", "Ni", "Ni", "Ni", "Ni", "Ni", "Ni", "Ni", "Ni", "Ni", "Ni", "Ni", "Ni", "Ni", "Ni", "Ni"], "cell": [[6.9568, 0.0, 0.0], [0.0, 7.777939, 0.0], [-0.028987, 1.490772, 17.769768]], "positions": [[1.725985, 1.972552, 14.000252], [3.465675, 3.532944, 14.53777], [1.725301, 5.07047, 15.395501], [1.724402, 2.764962, 16.223142], [3.463093, 4.296779, 16.915819], [6.940594, 1.991271, 17.74346], [1.750807, 2.038026, 0.831423], [3.490496, 3.598417, 1.368941], [3.485881, 1.221099, 2.466996], [1.742325, 2.009432, 4.12137], [1.741879, 7.462393, 3.549347], [6.948201, 8.238841, 12.902197], [1.735403, 1.997546, 11.819846], [3.474157, 3.561537, 11.247823], [3.475233, 1.210341, 10.416541], [1.736974, 2.797215, 9.600503], [1.737571, 8.229402, 8.856808], [3.477402, 2.004237, 8.085435], [1.739079, 3.566733, 7.283758], [1.739711, 1.230537, 6.512385], [3.479508, 2.773755, 5.76869], [3.480449, 0.471659, 4.952652], [3.465185, 5.861522, 14.000252], [5.204875, 7.421913, 14.53777], [3.464501, 8.95944, 15.395501], [3.463602, 6.653932, 16.223142], [5.202293, 8.185749, 16.915819], [1.722994, 5.880241, 17.74346], [3.490007, 5.926995, 0.831423], [5.229696, 7.487387, 1.368941], [5.225081, 5.110068, 2.466996], [3.481525, 5.898402, 4.12137], [3.481079, 3.573424, 3.549347], [1.730601, 4.349871, 12.902197], [3.474603, 5.886515, 11.819846], [5.213357, 7.450507, 11.247823], [5.214433, 5.09931, 10.416541], [3.476174, 6.686184, 9.600503], [3.476771, 4.340433, 8.856808], [5.216602, 5.893207, 8.085435], [3.478279, 7.455702, 7.283758], [3.478911, 5.119506, 6.512385], [5.218708, 6.662724, 5.76869], [5.219649, 4.360629, 4.952652], [5.204385, 1.972552, 14.000252], [6.944075, 3.532944, 14.53777], [5.203701, 5.07047, 15.395501], [5.202802, 2.764962, 16.223142], [6.941493, 4.296779, 16.915819], [3.462194, 1.991271, 17.74346], [5.229207, 2.038026, 0.831423], [6.968896, 3.598417, 1.368941], [6.964281, 1.221099, 2.466996], [5.220725, 2.009432, 4.12137], [5.220279, 7.462393, 3.549347], [3.469801, 8.238841, 12.902197], [5.213803, 1.997546, 11.819846], [6.952557, 3.561537, 11.247823], [6.953633, 1.210341, 10.416541], [5.215374, 2.797215, 9.600503], [5.215971, 8.229402, 8.856808], [6.955802, 2.004237, 8.085435], [5.217479, 3.566733, 7.283758], [5.218111, 1.230537, 6.512385], [6.957908, 2.773755, 5.76869], [6.958849, 0.471659, 4.952652], [6.943585, 5.861522, 14.000252], [1.726475, 7.421913, 14.53777], [6.942901, 8.95944, 15.395501], [6.942002, 6.653932, 16.223142], [1.723893, 8.185749, 16.915819], [5.201394, 5.880241, 17.74346], [6.968407, 5.926995, 0.831423], [1.751296, 7.487387, 1.368941], [1.746681, 5.110068, 2.466996], [6.959925, 5.898402, 4.12137], [6.959479, 3.573424, 3.549347], [5.209001, 4.349871, 12.902197], [6.953003, 5.886515, 11.819846], [1.734957, 7.450507, 11.247823], [1.736033, 5.09931, 10.416541], [6.954574, 6.686184, 9.600503], [6.955171, 4.340433, 8.856808], [1.738202, 5.893207, 8.085435], [6.956679, 7.455702, 7.283758], [6.957311, 5.119506, 6.512385], [1.740308, 6.662724, 5.76869], [1.741249, 4.360629, 4.952652]]}}, {"cell": "Σ5(210) tilt boundary with one Al", "site": "in place of one Ni, 0.0 Å from site 3, 12 neighbours at 2.55–2.64 Å and the next at 3.44", "energy_from_the_grain_eV": -0.155, "dft_version": "0.2.0", "k_mesh": [5, 4, 2], "energy_eV": -509072.1679986913, "stress_GPa": [[1.6698, 0.0003, -0.1345], [0.0003, 2.8765, -0.0671], [-0.1345, -0.0671, -1.0333]], "total_site_moment_bohr_magnetons": 69.72, "start_made_by": "relaxation in the learned potential PET-OMat", "start_angstrom": {"symbols": ["Ni", "Ni", "Ni", "Ni", "Ni", "Ni", "Ni", "Ni", "Ni", "Ni", "Ni", "Ni", "Ni", "Ni", "Ni", "Ni", "Ni", "Ni", "Ni", "Ni", "Ni", "Ni", "Ni", "Ni", "Ni", "Ni", "Ni", "Ni", "Ni", "Ni", "Ni", "Ni", "Ni", "Ni", "Ni", "Ni", "Ni", "Ni", "Ni", "Ni", "Ni", "Ni", "Ni", "Ni", "Ni", "Ni", "Ni", "Ni", "Ni", "Ni", "Ni", "Ni", "Ni", "Ni", "Ni", "Al", "Ni", "Ni", "Ni", "Ni", "Ni", "Ni", "Ni", "Ni", "Ni", "Ni", "Ni", "Ni", "Ni", "Ni", "Ni", "Ni", "Ni", "Ni", "Ni", "Ni", "Ni", "Ni", "Ni", "Ni", "Ni", "Ni", "Ni", "Ni", "Ni", "Ni", "Ni", "Ni"], "cell": [[6.9568, 0.0, 0.0], [0.0, 7.777939, 0.0], [-0.028987, 1.490772, 17.769768]], "positions": [[1.700375, 1.987679, 14.012029], [3.465837, 3.523243, 14.544878], [1.725994, 5.074572, 15.405312], [1.72608, 2.771365, 16.238106], [3.463617, 4.303571, 16.923335], [6.940935, 1.998874, 17.754385], [1.748854, 2.048834, 0.846729], [3.490046, 3.60845, 1.373833], [3.484866, 1.225913, 2.476337], [1.741474, 2.009941, 4.125204], [1.741907, 7.461102, 3.55629], [6.948319, 8.238532, 12.909239], [1.70885, 2.003625, 11.819978], [3.474355, 3.543886, 11.255693], [3.475606, 1.216126, 10.417135], [1.738471, 2.794061, 9.598181], [1.739283, 8.22845, 8.853011], [3.47738, 2.005765, 8.078363], [1.738663, 3.566162, 7.283408], [1.738865, 1.230529, 6.512123], [3.479366, 2.774413, 5.769911], [3.479902, 0.472175, 4.957013], [3.465067, 5.857778, 14.009937], [5.209232, 7.424202, 14.563279], [3.464821, 8.973768, 15.406093], [3.464073, 6.661558, 16.230418], [5.199534, 8.193998, 16.93117], [1.725247, 5.889139, 17.752441], [3.490295, 5.937719, 0.842043], [5.229963, 7.498519, 1.378777], [5.222826, 5.113223, 2.475019], [3.481284, 5.898335, 4.128253], [3.480118, 3.573452, 3.553698], [1.726238, 4.350466, 12.908354], [3.474619, 5.876698, 11.820958], [5.218528, 7.44512, 11.23587], [5.212952, 5.095127, 10.41838], [3.476027, 6.685397, 9.604396], [3.476689, 4.336932, 8.860547], [5.214459, 5.891397, 8.08754], [3.47804, 7.455569, 7.285843], [3.478797, 5.118973, 6.517067], [5.218309, 6.661895, 5.772811], [5.219562, 4.361183, 4.955528], [5.23038, 1.988223, 14.01189], [6.944425, 3.556795, 14.564446], [5.203414, 5.074499, 15.405027], [5.201923, 2.771215, 16.238355], [6.941665, 4.302771, 16.932237], [3.462651, 2.006176, 17.76282], [5.231291, 2.04892, 0.847448], [6.969192, 3.612986, 1.37652], [6.964715, 1.224135, 2.475847], [5.220606, 2.010011, 4.124655], [5.218447, 7.46165, 3.556372], [3.469574, 8.249249, 12.908319], [5.240264, 2.003962, 11.819994], [6.952798, 3.577244, 11.232425], [6.95362, 1.203519, 10.405909], [5.213547, 2.794217, 9.598342], [5.214086, 8.22823, 8.853302], [6.955628, 2.002197, 8.085831], [5.21755, 3.566343, 7.283563], [5.218518, 1.230332, 6.512061], [6.957511, 2.773592, 5.771533], [6.958554, 0.471512, 4.955615], [6.943429, 5.871638, 14.007617], [1.722631, 7.424068, 14.563731], [6.942823, 8.961239, 15.417671], [6.94212, 6.654256, 16.246285], [1.727204, 8.193981, 16.93109], [5.199828, 5.888772, 17.752763], [6.968274, 5.938157, 0.846611], [1.751005, 7.498318, 1.378464], [1.748263, 5.113982, 2.475559], [6.959276, 5.898913, 4.124601], [6.958679, 3.572751, 3.554265], [5.213383, 4.349984, 12.908422], [6.952765, 5.887205, 11.82376], [1.730232, 7.444711, 11.235366], [1.737813, 5.094628, 10.418676], [6.95457, 6.675531, 9.59012], [6.955307, 4.33728, 8.852177], [1.740097, 5.891196, 8.08751], [6.956503, 7.455254, 7.283432], [6.957073, 5.11967, 6.513939], [1.740248, 6.661889, 5.772818], [1.740619, 4.361427, 4.955558]]}, "relaxed_by_dft_angstrom": {"symbols": ["Ni", "Ni", "Ni", "Ni", "Ni", "Ni", "Ni", "Ni", "Ni", "Ni", "Ni", "Ni", "Ni", "Ni", "Ni", "Ni", "Ni", "Ni", "Ni", "Ni", "Ni", "Ni", "Ni", "Ni", "Ni", "Ni", "Ni", "Ni", "Ni", "Ni", "Ni", "Ni", "Ni", "Ni", "Ni", "Ni", "Ni", "Ni", "Ni", "Ni", "Ni", "Ni", "Ni", "Ni", "Ni", "Ni", "Ni", "Ni", "Ni", "Ni", "Ni", "Ni", "Ni", "Ni", "Ni", "Al", "Ni", "Ni", "Ni", "Ni", "Ni", "Ni", "Ni", "Ni", "Ni", "Ni", "Ni", "Ni", "Ni", "Ni", "Ni", "Ni", "Ni", "Ni", "Ni", "Ni", "Ni", "Ni", "Ni", "Ni", "Ni", "Ni", "Ni", "Ni", "Ni", "Ni", "Ni", "Ni"], "cell": [[6.9568, 0.0, 0.0], [0.0, 7.777939, 0.0], [-0.028987, 1.490772, 17.769768]], "positions": [[1.691778, 1.98968, 14.011439], [3.465708, 3.518695, 14.534908], [1.728909, 5.072962, 15.403544], [1.726862, 2.771355, 16.239927], [3.463136, 4.299418, 16.921702], [6.940529, 1.999243, 17.755812], [1.750499, 2.046386, 0.84854], [3.490488, 3.604902, 1.373879], [3.485888, 1.223741, 2.474679], [1.74232, 2.01286, 4.122951], [1.74163, 7.463831, 3.55723], [6.948174, 8.244002, 12.909507], [1.699316, 2.007109, 11.822808], [3.474079, 3.539424, 11.264436], [3.475214, 1.220483, 10.423055], [1.74038, 2.794612, 9.598216], [1.73956, 8.229209, 8.85299], [3.477343, 2.005586, 8.077405], [1.739242, 3.566908, 7.282872], [1.739061, 1.230696, 6.511835], [3.479451, 2.775316, 5.76963], [3.480375, 0.473932, 4.955702], [3.464938, 5.860666, 14.010113], [5.21263, 7.416923, 14.571681], [3.46443, 8.9773, 15.401845], [3.463558, 6.66045, 16.232138], [5.199543, 8.193503, 16.930663], [1.724499, 5.887129, 17.751662], [3.489936, 5.935596, 0.842624], [5.230041, 7.494119, 1.379293], [5.222488, 5.112594, 2.474321], [3.481421, 5.901283, 4.126241], [3.481038, 3.576438, 3.554397], [1.717498, 4.358472, 12.908883], [3.474718, 5.878013, 11.821288], [5.221464, 7.438859, 11.22661], [5.210223, 5.093016, 10.420463], [3.476118, 6.685747, 9.603993], [3.476644, 4.334788, 8.861228], [5.214531, 5.891611, 8.088884], [3.478193, 7.456326, 7.285871], [3.478806, 5.119803, 6.515694], [5.218074, 6.662671, 5.77303], [5.220622, 4.363603, 4.954139], [5.23885, 1.989904, 14.011137], [6.944042, 3.555201, 14.570717], [5.200061, 5.07297, 15.403315], [5.200204, 2.771308, 16.239816], [6.941425, 4.303258, 16.930724], [3.462133, 2.002959, 17.763534], [5.22939, 2.046354, 0.848438], [6.968789, 3.607167, 1.376939], [6.964225, 1.223768, 2.474872], [5.220623, 2.012874, 4.123043], [5.220358, 7.463813, 3.557221], [3.469702, 8.259661, 12.909239], [5.249455, 2.006848, 11.822544], [6.952537, 3.575918, 11.225473], [6.953678, 1.203871, 10.400821], [5.211876, 2.794651, 9.59815], [5.213918, 8.229196, 8.853035], [6.955774, 2.004028, 8.086021], [5.217176, 3.566897, 7.28288], [5.218631, 1.230678, 6.511893], [6.957825, 2.774806, 5.771578], [6.958757, 0.473962, 4.956055], [6.943746, 5.866918, 14.009494], [1.718278, 7.417044, 14.571771], [6.9428, 8.961779, 15.424132], [6.941912, 6.653986, 16.246782], [1.726553, 8.193494, 16.930668], [5.199786, 5.887168, 17.751653], [6.968387, 5.935039, 0.847607], [1.750871, 7.494182, 1.379296], [1.749169, 5.112515, 2.474263], [6.959876, 5.901886, 4.122169], [6.959392, 3.574879, 3.554557], [5.222076, 4.35852, 12.908616], [6.952816, 5.884188, 11.823175], [1.727131, 7.438776, 11.226632], [1.74011, 5.093016, 10.420635], [6.954546, 6.675651, 9.590542], [6.955141, 4.33904, 8.852087], [1.740116, 5.891617, 8.088897], [6.956614, 7.455689, 7.283188], [6.957248, 5.119381, 6.513005], [1.740757, 6.662668, 5.77301], [1.740116, 4.363556, 4.954107]]}}, {"cell": "Σ5(210) tilt boundary with one Al", "site": "in place of one Ni, 0.1 Å from site 2, 11 neighbours at 2.41–2.64 Å and the next at 3.13", "energy_from_the_grain_eV": -0.094, "dft_version": "0.2.0", "k_mesh": [5, 4, 2], "energy_eV": -509072.10917746543, "stress_GPa": [[1.6373, 0.001, -0.1358], [0.001, 2.8837, 0.047], [-0.1358, 0.047, -0.7603]], "total_site_moment_bohr_magnetons": 69.78, "start_made_by": "relaxation in the learned potential PET-OMat", "start_angstrom": {"symbols": ["Ni", "Al", "Ni", "Ni", "Ni", "Ni", "Ni", "Ni", "Ni", "Ni", "Ni", "Ni", "Ni", "Ni", "Ni", "Ni", "Ni", "Ni", "Ni", "Ni", "Ni", "Ni", "Ni", "Ni", "Ni", "Ni", "Ni", "Ni", "Ni", "Ni", "Ni", "Ni", "Ni", "Ni", "Ni", "Ni", "Ni", "Ni", "Ni", "Ni", "Ni", "Ni", "Ni", "Ni", "Ni", "Ni", "Ni", "Ni", "Ni", "Ni", "Ni", "Ni", "Ni", "Ni", "Ni", "Ni", "Ni", "Ni", "Ni", "Ni", "Ni", "Ni", "Ni", "Ni", "Ni", "Ni", "Ni", "Ni", "Ni", "Ni", "Ni", "Ni", "Ni", "Ni", "Ni", "Ni", "Ni", "Ni", "Ni", "Ni", "Ni", "Ni", "Ni", "Ni", "Ni", "Ni", "Ni", "Ni"], "cell": [[6.9568, 0.0, 0.0], [0.0, 7.777939, 0.0], [-0.028987, 1.490772, 17.769768]], "positions": [[1.675667, 1.947244, 14.005843], [3.466717, 3.5043, 14.42644], [1.726145, 5.062508, 15.405434], [1.721444, 2.750102, 16.233858], [3.463781, 4.280079, 16.919803], [6.940993, 1.976844, 17.766253], [1.753377, 2.028059, 0.835782], [3.490657, 3.584726, 1.383431], [3.485627, 1.22073, 2.475047], [1.742447, 2.01856, 4.126829], [1.740927, 7.471217, 3.557713], [6.948255, 8.209508, 12.897229], [1.732659, 2.016352, 11.824336], [3.474255, 3.577955, 11.261849], [3.475186, 1.227745, 10.421846], [1.739588, 2.811215, 9.602911], [1.738046, 8.243337, 8.861968], [3.477201, 2.016902, 8.08984], [1.739155, 3.578863, 7.288644], [1.739275, 1.242231, 6.518012], [3.479229, 2.784488, 5.774417], [3.480057, 0.481504, 4.959805], [3.465002, 5.876087, 14.005589], [5.207762, 7.410493, 14.549187], [3.464884, 8.945534, 15.391827], [3.463887, 6.631201, 16.233485], [5.194304, 8.169012, 16.929022], [1.725031, 5.865261, 17.754634], [3.490024, 5.91378, 0.843114], [5.226822, 7.478505, 1.378147], [5.226152, 5.109231, 2.477972], [3.481092, 5.908189, 4.127206], [3.480303, 3.584405, 3.559988], [1.684899, 4.359677, 12.895079], [3.474733, 5.895647, 11.831156], [5.204447, 7.465521, 11.250887], [5.213545, 5.114348, 10.419182], [3.475851, 6.699859, 9.607056], [3.476558, 4.355049, 8.860762], [5.215914, 5.906626, 8.089707], [3.47792, 7.467728, 7.290204], [3.478578, 5.131486, 6.517377], [5.218592, 6.673739, 5.775162], [5.22015, 4.371, 4.960161], [5.255493, 1.946422, 14.005933], [6.943906, 3.532698, 14.569237], [5.203388, 5.06291, 15.40499], [5.206766, 2.750118, 16.233525], [6.94154, 4.286452, 16.929833], [3.462763, 1.979038, 17.745265], [5.226947, 2.027813, 0.835748], [6.968956, 3.587135, 1.37842], [6.963958, 1.221996, 2.477259], [5.219719, 2.018589, 4.126872], [5.219616, 7.47128, 3.557802], [3.469985, 8.278033, 12.912739], [5.215887, 2.015917, 11.824288], [6.952256, 3.574871, 11.227307], [6.953764, 1.220157, 10.422777], [5.212303, 2.811118, 9.60285], [5.215208, 8.243198, 8.861893], [6.955599, 2.016821, 8.091938], [5.216875, 3.578995, 7.288706], [5.217903, 1.24212, 6.518106], [6.957432, 2.784002, 5.775912], [6.958476, 0.482185, 4.959072], [6.943907, 5.857412, 14.008021], [1.723812, 7.411013, 14.549391], [6.942993, 8.93967, 15.435146], [6.942546, 6.647364, 16.239097], [1.732627, 8.168925, 16.929208], [5.200259, 5.865402, 17.754567], [6.968624, 5.916102, 0.844683], [1.754365, 7.47878, 1.378051], [1.74509, 5.108941, 2.478027], [6.959496, 5.907736, 4.126742], [6.958733, 3.581804, 3.558647], [5.25505, 4.359417, 12.894628], [6.952464, 5.912739, 11.81839], [1.744013, 7.465427, 11.25147], [1.737018, 5.114264, 10.419716], [6.954533, 6.700242, 9.602045], [6.955081, 4.35502, 8.857906], [1.738457, 5.906519, 8.089762], [6.956467, 7.468619, 7.288926], [6.957044, 5.131589, 6.517499], [1.739696, 6.673734, 5.775102], [1.740074, 4.370919, 4.960191]]}, "relaxed_by_dft_angstrom": {"symbols": ["Ni", "Al", "Ni", "Ni", "Ni", "Ni", "Ni", "Ni", "Ni", "Ni", "Ni", "Ni", "Ni", "Ni", "Ni", "Ni", "Ni", "Ni", "Ni", "Ni", "Ni", "Ni", "Ni", "Ni", "Ni", "Ni", "Ni", "Ni", "Ni", "Ni", "Ni", "Ni", "Ni", "Ni", "Ni", "Ni", "Ni", "Ni", "Ni", "Ni", "Ni", "Ni", "Ni", "Ni", "Ni", "Ni", "Ni", "Ni", "Ni", "Ni", "Ni", "Ni", "Ni", "Ni", "Ni", "Ni", "Ni", "Ni", "Ni", "Ni", "Ni", "Ni", "Ni", "Ni", "Ni", "Ni", "Ni", "Ni", "Ni", "Ni", "Ni", "Ni", "Ni", "Ni", "Ni", "Ni", "Ni", "Ni", "Ni", "Ni", "Ni", "Ni", "Ni", "Ni", "Ni", "Ni", "Ni", "Ni"], "cell": [[6.9568, 0.0, 0.0], [0.0, 7.777939, 0.0], [-0.028987, 1.490772, 17.769768]], "positions": [[1.664363, 1.942744, 14.009858], [3.466408, 3.497375, 14.399736], [1.727759, 5.062794, 15.401704], [1.720427, 2.749843, 16.236613], [3.463205, 4.278083, 16.914026], [6.940587, 1.978028, 17.766742], [1.752181, 2.028848, 0.83807], [3.490514, 3.584442, 1.380012], [3.4858, 1.21888, 2.473776], [1.742454, 2.018718, 4.126049], [1.74131, 7.470688, 3.557729], [6.948088, 8.21309, 12.896009], [1.733261, 2.017034, 11.827943], [3.474017, 3.576907, 11.266412], [3.475014, 1.227813, 10.424262], [1.740526, 2.81032, 9.604233], [1.737726, 8.243033, 8.863915], [3.477219, 2.015858, 8.090658], [1.739273, 3.578529, 7.289569], [1.739694, 1.241475, 6.518027], [3.47936, 2.785009, 5.774495], [3.480315, 0.481655, 4.958776], [3.464946, 5.893769, 14.0059], [5.210335, 7.411818, 14.550084], [3.464575, 8.945871, 15.393629], [3.463621, 6.630565, 16.236588], [5.194349, 8.167378, 16.928474], [1.722776, 5.864076, 17.754662], [3.490059, 5.914753, 0.844407], [5.226661, 7.476722, 1.377547], [5.226312, 5.106468, 2.476369], [3.481385, 5.907457, 4.124801], [3.480997, 3.580502, 3.557196], [1.66879, 4.369364, 12.886813], [3.474641, 5.899549, 11.833207], [5.202926, 7.464527, 11.255139], [5.213126, 5.11293, 10.421546], [3.475969, 6.698298, 9.607934], [3.47655, 4.354499, 8.863064], [5.215706, 5.906114, 8.090396], [3.478145, 7.467105, 7.290153], [3.478771, 5.130887, 6.51697], [5.218635, 6.673553, 5.774905], [5.219591, 4.370773, 4.959041], [5.26674, 1.941993, 14.009752], [6.944016, 3.533503, 14.564171], [5.201308, 5.062965, 15.401358], [5.206675, 2.749888, 16.236304], [6.94145, 4.287784, 16.927993], [3.462243, 1.9809, 17.747687], [5.227897, 2.028866, 0.838004], [6.968967, 3.584454, 1.376622], [6.96406, 1.217486, 2.477235], [5.220329, 2.018714, 4.126067], [5.220652, 7.470636, 3.557722], [3.469955, 8.282746, 12.913975], [5.215708, 2.01664, 11.82754], [6.952412, 3.574126, 11.227619], [6.953617, 1.219893, 10.426221], [5.2115, 2.810287, 9.604068], [5.215522, 8.243072, 8.863917], [6.955674, 2.016371, 8.09301], [5.216962, 3.578532, 7.289555], [5.21784, 1.241486, 6.518037], [6.957763, 2.784019, 5.775916], [6.958709, 0.482355, 4.958785], [6.943948, 5.861316, 14.010813], [1.720996, 7.412085, 14.550139], [6.943086, 8.936543, 15.441358], [6.942052, 6.64756, 16.238833], [1.732004, 8.167312, 16.928507], [5.201706, 5.864084, 17.754625], [6.968379, 5.916596, 0.844887], [1.754425, 7.476655, 1.377577], [1.745227, 5.106504, 2.476396], [6.959802, 5.907353, 4.125918], [6.959399, 3.581768, 3.558004], [5.270857, 4.368908, 12.885909], [6.952596, 5.916582, 11.81875], [1.745197, 7.464608, 11.255505], [1.737001, 5.113022, 10.421878], [6.954515, 6.701031, 9.602829], [6.955061, 4.354502, 8.859485], [1.738803, 5.906093, 8.090389], [6.956521, 7.467892, 7.28948], [6.957152, 5.130734, 6.517618], [1.740087, 6.673558, 5.774923], [1.741048, 4.37078, 4.959061]]}}, {"cell": "Σ5(210) tilt boundary with one Al", "site": "in place of one Ni, 0.0 Å from site 1, with like sites only 2.18 Å apart, 10 neighbours at 2.22–2.60 Å and the next at 3.36", "energy_from_the_grain_eV": -0.01, "dft_version": "0.2.0", "k_mesh": [5, 4, 2], "energy_eV": -509072.02367687394, "stress_GPa": [[1.6969, -0.0001, -0.1357], [-0.0001, 2.8288, 0.0294], [-0.1357, 0.0294, -0.9139]], "total_site_moment_bohr_magnetons": 69.74, "start_made_by": "relaxation in the learned potential PET-OMat", "start_angstrom": {"symbols": ["Ni", "Ni", "Ni", "Ni", "Ni", "Ni", "Ni", "Ni", "Ni", "Ni", "Ni", "Ni", "Ni", "Ni", "Ni", "Ni", "Ni", "Ni", "Ni", "Ni", "Ni", "Ni", "Ni", "Ni", "Ni", "Ni", "Ni", "Ni", "Ni", "Ni", "Ni", "Ni", "Ni", "Ni", "Ni", "Ni", "Ni", "Ni", "Ni", "Ni", "Ni", "Ni", "Ni", "Ni", "Ni", "Ni", "Ni", "Ni", "Ni", "Ni", "Ni", "Ni", "Ni", "Ni", "Ni", "Ni", "Ni", "Ni", "Ni", "Ni", "Ni", "Ni", "Ni", "Ni", "Ni", "Ni", "Ni", "Ni", "Ni", "Ni", "Ni", "Ni", "Ni", "Ni", "Ni", "Ni", "Ni", "Ni", "Al", "Ni", "Ni", "Ni", "Ni", "Ni", "Ni", "Ni", "Ni", "Ni"], "cell": [[6.9568, 0.0, 0.0], [0.0, 7.777939, 0.0], [-0.028987, 1.490772, 17.769768]], "positions": [[1.729251, 1.951829, 14.009462], [3.465483, 3.514206, 14.554893], [1.736688, 5.051602, 15.415604], [1.724324, 2.747638, 16.231401], [3.463087, 4.278866, 16.933876], [6.940755, 1.97873, 17.749762], [1.749939, 2.02659, 0.837889], [3.490479, 3.586411, 1.380627], [3.486082, 1.220064, 2.472516], [1.742979, 2.021017, 4.121421], [1.741449, 7.47326, 3.55472], [6.948128, 8.247224, 12.90669], [1.738528, 2.018755, 11.828445], [3.47422, 3.581827, 11.251223], [3.475839, 1.258161, 10.399794], [1.733437, 2.811952, 9.603465], [1.738557, 8.245085, 8.85122], [3.477524, 2.019336, 8.079293], [1.736406, 3.581384, 7.286586], [1.73987, 1.244399, 6.510902], [3.479377, 2.786861, 5.771678], [3.480415, 0.483729, 4.955356], [3.464603, 5.846199, 14.010414], [5.205462, 7.4023, 14.543183], [3.464308, 8.941227, 15.405193], [3.46372, 6.638205, 16.232887], [5.200449, 8.171717, 16.923624], [1.725335, 5.868419, 17.756827], [3.489752, 5.916379, 0.840289], [5.23, 7.476658, 1.375568], [5.225089, 5.110182, 2.475621], [3.481101, 5.909882, 4.123006], [3.480597, 3.586179, 3.557841], [1.732931, 4.341826, 12.917467], [3.474579, 5.903953, 11.831215], [5.184113, 7.486679, 11.23004], [5.204758, 5.113524, 10.420155], [3.476086, 6.701832, 9.600482], [3.476941, 4.346465, 8.840403], [5.216212, 5.907149, 8.087514], [3.478246, 7.468029, 7.286033], [3.478747, 5.133026, 6.510359], [5.21774, 6.674857, 5.771226], [5.221003, 4.372729, 4.956479], [5.200265, 1.951938, 14.009411], [6.943961, 3.506424, 14.549467], [5.191757, 5.05167, 15.415533], [5.203074, 2.747663, 16.231274], [6.941446, 4.284813, 16.921925], [3.462331, 1.976838, 17.751992], [5.229871, 2.026566, 0.837672], [6.968612, 3.586545, 1.376094], [6.963667, 1.220359, 2.473766], [5.21961, 2.020935, 4.12178], [5.219593, 7.47285, 3.554655], [3.469832, 8.241278, 12.911358], [5.210805, 2.018435, 11.828597], [6.952817, 3.562739, 11.246049], [6.953918, 1.212448, 10.42277], [5.219028, 2.811921, 9.603505], [5.215255, 8.245045, 8.851212], [6.955853, 2.016949, 8.089385], [5.220181, 3.581399, 7.286499], [5.217838, 1.244412, 6.511073], [6.957744, 2.78728, 5.774007], [6.958654, 0.484716, 4.95433], [6.943453, 5.821007, 14.051817], [1.725498, 7.40239, 14.543325], [6.942677, 8.93822, 15.402745], [6.942171, 6.646446, 16.251179], [1.72588, 8.171771, 16.923746], [5.199391, 5.868706, 17.756833], [6.96845, 5.916602, 0.843348], [1.750595, 7.476765, 1.375749], [1.746224, 5.109547, 2.475332], [6.959789, 5.909323, 4.12397], [6.95888, 3.583284, 3.555486], [5.206965, 4.343045, 12.917517], [6.953373, 5.932093, 11.844221], [1.765132, 7.487084, 11.229212], [1.746285, 5.113677, 10.419851], [6.954641, 6.702152, 9.597662], [6.95514, 4.357034, 8.865796], [1.738509, 5.907209, 8.087601], [6.956698, 7.472365, 7.277046], [6.957254, 5.134675, 6.516771], [1.740902, 6.674866, 5.771154], [1.739631, 4.372525, 4.956509]]}, "relaxed_by_dft_angstrom": {"symbols": ["Ni", "Ni", "Ni", "Ni", "Ni", "Ni", "Ni", "Ni", "Ni", "Ni", "Ni", "Ni", "Ni", "Ni", "Ni", "Ni", "Ni", "Ni", "Ni", "Ni", "Ni", "Ni", "Ni", "Ni", "Ni", "Ni", "Ni", "Ni", "Ni", "Ni", "Ni", "Ni", "Ni", "Ni", "Ni", "Ni", "Ni", "Ni", "Ni", "Ni", "Ni", "Ni", "Ni", "Ni", "Ni", "Ni", "Ni", "Ni", "Ni", "Ni", "Ni", "Ni", "Ni", "Ni", "Ni", "Ni", "Ni", "Ni", "Ni", "Ni", "Ni", "Ni", "Ni", "Ni", "Ni", "Ni", "Ni", "Ni", "Ni", "Ni", "Ni", "Ni", "Ni", "Ni", "Ni", "Ni", "Ni", "Ni", "Al", "Ni", "Ni", "Ni", "Ni", "Ni", "Ni", "Ni", "Ni", "Ni"], "cell": [[6.9568, 0.0, 0.0], [0.0, 7.777939, 0.0], [-0.028987, 1.490772, 17.769768]], "positions": [[1.73182, 1.954975, 14.012072], [3.46564, 3.517058, 14.551342], [1.739856, 5.053932, 15.414309], [1.723452, 2.750655, 16.233427], [3.463057, 4.279332, 16.931379], [6.940514, 1.980196, 17.751322], [1.749692, 2.027378, 0.839265], [3.490411, 3.585801, 1.379479], [3.485717, 1.219739, 2.471995], [1.743766, 2.02135, 4.119517], [1.741698, 7.473235, 3.554493], [6.947966, 8.255389, 12.911291], [1.737614, 2.018565, 11.829922], [3.474025, 3.575729, 11.253865], [3.475374, 1.256445, 10.407047], [1.732928, 2.808195, 9.60407], [1.7407, 8.24435, 8.851863], [3.477366, 2.018368, 8.081936], [1.736982, 3.581673, 7.288575], [1.739214, 1.244016, 6.510881], [3.479441, 2.786322, 5.772042], [3.480388, 0.48448, 4.955281], [3.465236, 5.857756, 14.006396], [5.208508, 7.4028, 14.539761], [3.464411, 8.943667, 15.406953], [3.46349, 6.638994, 16.233312], [5.201012, 8.172809, 16.922128], [1.724387, 5.869045, 17.756381], [3.48995, 5.916652, 0.838978], [5.229302, 7.474998, 1.375395], [5.224718, 5.108075, 2.47428], [3.481483, 5.91075, 4.122183], [3.481068, 3.586113, 3.557483], [1.732755, 4.342567, 12.917955], [3.474535, 5.894744, 11.825801], [5.177279, 7.485396, 11.232637], [5.202795, 5.109268, 10.417743], [3.476161, 6.702428, 9.599967], [3.47672, 4.344038, 8.841403], [5.214607, 5.907634, 8.086161], [3.478227, 7.468399, 7.28592], [3.478873, 5.133117, 6.510359], [5.217769, 6.674991, 5.770478], [5.22111, 4.372744, 4.956391], [5.198642, 1.954997, 14.012049], [6.943946, 3.504788, 14.553034], [5.189012, 5.054028, 15.414308], [5.20359, 2.750671, 16.233379], [6.941429, 4.287102, 16.922381], [3.462131, 1.977865, 17.752391], [5.230169, 2.027371, 0.839316], [6.968862, 3.586535, 1.377244], [6.964132, 1.218697, 2.473336], [5.219173, 2.021352, 4.119535], [5.220423, 7.473297, 3.554538], [3.469673, 8.247422, 12.916854], [5.211565, 2.018689, 11.829957], [6.952535, 3.550504, 11.240393], [6.953538, 1.205116, 10.422753], [5.219296, 2.808214, 9.604053], [5.212783, 8.244323, 8.851934], [6.955743, 2.015837, 8.089485], [5.219461, 3.581678, 7.288551], [5.218537, 1.244013, 6.510922], [6.957861, 2.788325, 5.774466], [6.958821, 0.485523, 4.953595], [6.943611, 5.81394, 14.056524], [1.722647, 7.402651, 14.539626], [6.942877, 8.93902, 15.400864], [6.941814, 6.649699, 16.24831], [1.725048, 8.172809, 16.922081], [5.199812, 5.869038, 17.756449], [6.968285, 5.917266, 0.842463], [1.751598, 7.474968, 1.375354], [1.74673, 5.108154, 2.474265], [6.959837, 5.90948, 4.121983], [6.959458, 3.582656, 3.556097], [5.206633, 4.342862, 12.917808], [6.953296, 5.936126, 11.841942], [1.771253, 7.485648, 11.231916], [1.7476, 5.109276, 10.417609], [6.954489, 6.704755, 9.594604], [6.955087, 4.360365, 8.868654], [1.740087, 5.907639, 8.086116], [6.956654, 7.472068, 7.277238], [6.957246, 5.133683, 6.517228], [1.741152, 6.67498, 5.77046], [1.739683, 4.37275, 4.956367]]}}, {"cell": "clean Σ9(221) tilt boundary", "dft_version": "0.2.0", "k_mesh": [5, 5, 2], "energy_eV": -561138.5082560682, "stress_GPa": [[1.4584, -0.0, 0.0], [-0.0, -0.1694, -0.0], [0.0, -0.0, -0.5328]], "total_site_moment_bohr_magnetons": 76.3, "start_made_by": "relaxation in the learned potential PET-OMat", "start_angstrom": {"symbols": ["Ni", "Ni", "Ni", "Ni", "Ni", "Ni", "Ni", "Ni", "Ni", "Ni", "Ni", "Ni", "Ni", "Ni", "Ni", "Ni", "Ni", "Ni", "Ni", "Ni", "Ni", "Ni", "Ni", "Ni", "Ni", "Ni", "Ni", "Ni", "Ni", "Ni", "Ni", "Ni", "Ni", "Ni", "Ni", "Ni", "Ni", "Ni", "Ni", "Ni", "Ni", "Ni", "Ni", "Ni", "Ni", "Ni", "Ni", "Ni", "Ni", "Ni", "Ni", "Ni", "Ni", "Ni", "Ni", "Ni", "Ni", "Ni", "Ni", "Ni", "Ni", "Ni", "Ni", "Ni", "Ni", "Ni", "Ni", "Ni", "Ni", "Ni", "Ni", "Ni", "Ni", "Ni", "Ni", "Ni", "Ni", "Ni", "Ni", "Ni", "Ni", "Ni", "Ni", "Ni", "Ni", "Ni", "Ni", "Ni", "Ni", "Ni", "Ni", "Ni", "Ni", "Ni", "Ni", "Ni"], "cell": [[7.378801, -0.0, -0.0], [0.0, 7.378801, -0.0], [0.0, 0.0, 19.057389]], "positions": [[3.07473, 4.954453, 14.376013], [4.304531, 1.265053, 15.427289], [3.07473, 3.251976, 15.909833], [4.304531, 5.379614, 16.408877], [3.07473, 7.372618, 17.054974], [4.304531, 2.057032, 17.678856], [3.07473, 4.133414, 18.191449], [4.304531, 6.157367, 18.790021], [0.61513, 0.814702, 0.331964], [1.84493, 2.904012, 0.885254], [0.61513, 4.940148, 1.484586], [1.84493, 6.964101, 2.083158], [0.61513, 1.661682, 2.595752], [1.84493, 3.724896, 3.219634], [0.61513, 5.717901, 3.86573], [1.84493, 0.466738, 4.364774], [1.84493, 6.941376, 13.893469], [3.07473, 1.690213, 13.394425], [1.84493, 3.683218, 12.748328], [3.07473, 5.746432, 12.124446], [1.84493, 0.444014, 11.611853], [3.07473, 2.467966, 11.013281], [1.84493, 4.504102, 10.413949], [3.07473, 6.593412, 9.860659], [1.84493, 1.250748, 9.261327], [3.07473, 3.2747, 8.662755], [1.84493, 5.351082, 8.150161], [3.07473, 0.035496, 7.526279], [1.84493, 2.0285, 6.880183], [3.07473, 4.156139, 6.381139], [1.84493, 6.143061, 5.898594], [3.07473, 2.453661, 4.847318], [5.534331, 4.954453, 14.376013], [6.764131, 1.265053, 15.427289], [5.534331, 3.251976, 15.909833], [6.764131, 5.379614, 16.408877], [5.534331, 7.372618, 17.054974], [6.764131, 2.057032, 17.678856], [5.534331, 4.133414, 18.191449], [6.764131, 6.157367, 18.790021], [3.07473, 0.814702, 0.331964], [4.304531, 2.904012, 0.885254], [3.07473, 4.940148, 1.484586], [4.304531, 6.964101, 2.083158], [3.07473, 1.661682, 2.595752], [4.304531, 3.724896, 3.219634], [3.07473, 5.717901, 3.86573], [4.304531, 0.466738, 4.364774], [4.304531, 6.941376, 13.893469], [5.534331, 1.690213, 13.394425], [4.304531, 3.683218, 12.748328], [5.534331, 5.746432, 12.124446], [4.304531, 0.444014, 11.611853], [5.534331, 2.467966, 11.013281], [4.304531, 4.504102, 10.413949], [5.534331, 6.593412, 9.860659], [4.304531, 1.250748, 9.261327], [5.534331, 3.2747, 8.662755], [4.304531, 5.351082, 8.150161], [5.534331, 0.035496, 7.526279], [4.304531, 2.0285, 6.880183], [5.534331, 4.156139, 6.381139], [4.304531, 6.143061, 5.898594], [5.534331, 2.453661, 4.847318], [0.61513, 4.954453, 14.376013], [1.84493, 1.265053, 15.427289], [0.61513, 3.251976, 15.909833], [1.84493, 5.379614, 16.408877], [0.61513, 7.372618, 17.054974], [1.84493, 2.057032, 17.678856], [0.61513, 4.133414, 18.191449], [1.84493, 6.157367, 18.790021], [5.534331, 0.814702, 0.331964], [6.764131, 2.904012, 0.885254], [5.534331, 4.940148, 1.484586], [6.764131, 6.964101, 2.083158], [5.534331, 1.661682, 2.595752], [6.764131, 3.724896, 3.219634], [5.534331, 5.717901, 3.86573], [6.764131, 0.466738, 4.364774], [6.764131, 6.941376, 13.893469], [0.61513, 1.690213, 13.394425], [6.764131, 3.683218, 12.748328], [0.61513, 5.746432, 12.124446], [6.764131, 0.444014, 11.611853], [0.61513, 2.467966, 11.013281], [6.764131, 4.504102, 10.413949], [0.61513, 6.593412, 9.860659], [6.764131, 1.250748, 9.261327], [0.61513, 3.2747, 8.662755], [6.764131, 5.351082, 8.150161], [0.61513, 0.035496, 7.526279], [6.764131, 2.0285, 6.880183], [0.61513, 4.156139, 6.381139], [6.764131, 6.143061, 5.898594], [0.61513, 2.453661, 4.847318]]}, "relaxed_by_dft_angstrom": {"symbols": ["Ni", "Ni", "Ni", "Ni", "Ni", "Ni", "Ni", "Ni", "Ni", "Ni", "Ni", "Ni", "Ni", "Ni", "Ni", "Ni", "Ni", "Ni", "Ni", "Ni", "Ni", "Ni", "Ni", "Ni", "Ni", "Ni", "Ni", "Ni", "Ni", "Ni", "Ni", "Ni", "Ni", "Ni", "Ni", "Ni", "Ni", "Ni", "Ni", "Ni", "Ni", "Ni", "Ni", "Ni", "Ni", "Ni", "Ni", "Ni", "Ni", "Ni", "Ni", "Ni", "Ni", "Ni", "Ni", "Ni", "Ni", "Ni", "Ni", "Ni", "Ni", "Ni", "Ni", "Ni", "Ni", "Ni", "Ni", "Ni", "Ni", "Ni", "Ni", "Ni", "Ni", "Ni", "Ni", "Ni", "Ni", "Ni", "Ni", "Ni", "Ni", "Ni", "Ni", "Ni", "Ni", "Ni", "Ni", "Ni", "Ni", "Ni", "Ni", "Ni", "Ni", "Ni", "Ni", "Ni"], "cell": [[7.378801, 0.0, 0.0], [0.0, 7.378801, 0.0], [0.0, 0.0, 19.057389]], "positions": [[3.07473, 4.957067, 14.374823], [4.304531, 1.267666, 15.428479], [3.07473, 3.258985, 15.918489], [4.304531, 5.375549, 16.419784], [3.07473, 7.376169, 17.06123], [4.304531, 2.056796, 17.678115], [3.07473, 4.130511, 18.196071], [4.304531, 6.160526, 18.795124], [0.61513, 0.817953, 0.330651], [1.84493, 2.90076, 0.886568], [0.61513, 4.936989, 1.479484], [1.84493, 6.967003, 2.078536], [0.61513, 1.661918, 2.596492], [1.84493, 3.721346, 3.213377], [0.61513, 5.721965, 3.854824], [1.84493, 0.459728, 4.356119], [1.84493, 6.948386, 13.884813], [3.07473, 1.686149, 13.383518], [1.84493, 3.686769, 12.742072], [3.07473, 5.746197, 12.125187], [1.84493, 0.441111, 11.607231], [3.07473, 2.471125, 11.008178], [1.84493, 4.507354, 10.415262], [3.07473, 6.590161, 9.859345], [1.84493, 1.247589, 9.266429], [3.07473, 3.277603, 8.667377], [1.84493, 5.351318, 8.149421], [3.07473, 0.031945, 7.532536], [1.84493, 2.032565, 6.891089], [3.07473, 4.149129, 6.389794], [1.84493, 6.140448, 5.899784], [3.07473, 2.451047, 4.846129], [5.534331, 4.957067, 14.374823], [6.764131, 1.267666, 15.428479], [5.534331, 3.258985, 15.918489], [6.764131, 5.375549, 16.419784], [5.534331, 7.376169, 17.06123], [6.764131, 2.056796, 17.678115], [5.534331, 4.130511, 18.196071], [6.764131, 6.160526, 18.795124], [3.07473, 0.817953, 0.330651], [4.304531, 2.90076, 0.886568], [3.07473, 4.936989, 1.479484], [4.304531, 6.967003, 2.078536], [3.07473, 1.661918, 2.596492], [4.304531, 3.721346, 3.213377], [3.07473, 5.721965, 3.854824], [4.304531, 0.459728, 4.356119], [4.304531, 6.948386, 13.884813], [5.534331, 1.686149, 13.383518], [4.304531, 3.686769, 12.742072], [5.534331, 5.746197, 12.125187], [4.304531, 0.441111, 11.607231], [5.534331, 2.471125, 11.008178], [4.304531, 4.507354, 10.415262], [5.534331, 6.590161, 9.859345], [4.304531, 1.247589, 9.266429], [5.534331, 3.277603, 8.667377], [4.304531, 5.351318, 8.149421], [5.534331, 0.031945, 7.532536], [4.304531, 2.032565, 6.891089], [5.534331, 4.149129, 6.389794], [4.304531, 6.140448, 5.899784], [5.534331, 2.451047, 4.846129], [0.61513, 4.957067, 14.374823], [1.84493, 1.267666, 15.428479], [0.61513, 3.258985, 15.918489], [1.84493, 5.375549, 16.419784], [0.61513, 7.376169, 17.06123], [1.84493, 2.056796, 17.678115], [0.61513, 4.130511, 18.196071], [1.84493, 6.160526, 18.795124], [5.534331, 0.817953, 0.330651], [6.764131, 2.90076, 0.886568], [5.534331, 4.936989, 1.479484], [6.764131, 6.967003, 2.078536], [5.534331, 1.661918, 2.596492], [6.764131, 3.721346, 3.213377], [5.534331, 5.721965, 3.854824], [6.764131, 0.459728, 4.356119], [6.764131, 6.948386, 13.884813], [0.61513, 1.686149, 13.383518], [6.764131, 3.686769, 12.742072], [0.61513, 5.746197, 12.125187], [6.764131, 0.441111, 11.607231], [0.61513, 2.471125, 11.008178], [6.764131, 4.507354, 10.415262], [0.61513, 6.590161, 9.859345], [6.764131, 1.247589, 9.266429], [0.61513, 3.277603, 8.667377], [6.764131, 5.351318, 8.149421], [0.61513, 0.031945, 7.532536], [6.764131, 2.032565, 6.891089], [0.61513, 4.149129, 6.389794], [6.764131, 6.140448, 5.899784], [0.61513, 2.451047, 4.846129]]}}, {"cell": "Σ9(221) tilt boundary with one Al", "site": "in place of one Ni, 0.0 Å from site 6, with like sites only 2.45 Å apart, 12 neighbours at 2.46–2.53 Å and the next at 3.40", "energy_from_the_grain_eV": -0.084, "dft_version": "0.2.0", "k_mesh": [5, 5, 2], "energy_eV": -555835.1379525326, "stress_GPa": [[1.0227, -0.0, -0.0], [-0.0, -0.4637, 0.1224], [-0.0, 0.1224, -0.7966]], "total_site_moment_bohr_magnetons": 74.1, "start_made_by": "relaxation in the learned potential PET-OMat", "start_angstrom": {"symbols": ["Ni", "Ni", "Ni", "Ni", "Ni", "Ni", "Ni", "Ni", "Ni", "Ni", "Ni", "Ni", "Ni", "Ni", "Ni", "Ni", "Ni", "Ni", "Ni", "Ni", "Ni", "Ni", "Ni", "Ni", "Ni", "Ni", "Ni", "Ni", "Ni", "Ni", "Ni", "Ni", "Ni", "Ni", "Ni", "Ni", "Ni", "Ni", "Ni", "Ni", "Ni", "Ni", "Ni", "Ni", "Ni", "Ni", "Ni", "Ni", "Ni", "Ni", "Ni", "Ni", "Al", "Ni", "Ni", "Ni", "Ni", "Ni", "Ni", "Ni", "Ni", "Ni", "Ni", "Ni", "Ni", "Ni", "Ni", "Ni", "Ni", "Ni", "Ni", "Ni", "Ni", "Ni", "Ni", "Ni", "Ni", "Ni", "Ni", "Ni", "Ni", "Ni", "Ni", "Ni", "Ni", "Ni", "Ni", "Ni", "Ni", "Ni", "Ni", "Ni", "Ni", "Ni", "Ni", "Ni"], "cell": [[7.378801, 0.0, 0.0], [0.0, 7.378801, 0.0], [0.0, 0.0, 19.057389]], "positions": [[3.072509, 4.948222, 14.37958], [4.305475, 1.271407, 15.447663], [3.073749, 3.255034, 15.928239], [4.305475, 5.368698, 16.426681], [3.077047, 7.370962, 17.070245], [4.305475, 2.056471, 17.689887], [3.075332, 4.12934, 18.203618], [4.305475, 6.157948, 18.803145], [0.616074, 0.81718, 0.33789], [1.845677, 2.901094, 0.891423], [0.616074, 4.936175, 1.484408], [1.84594, 6.966642, 2.083862], [0.616074, 1.663419, 2.600704], [1.845523, 3.721865, 3.218409], [0.616074, 5.723121, 3.857591], [1.845665, 0.462301, 4.357648], [1.85122, 6.954577, 13.880589], [3.07061, 1.71602, 13.413336], [1.836348, 3.68842, 12.744477], [3.070959, 5.740031, 12.130947], [1.847254, 0.454271, 11.612466], [3.070321, 2.49548, 11.00692], [1.838939, 4.529861, 10.412346], [3.073209, 6.597542, 9.854311], [1.848046, 1.25614, 9.272672], [3.075422, 3.290631, 8.667705], [1.841082, 5.355295, 8.140827], [3.075678, 0.040155, 7.531952], [1.847205, 2.040798, 6.897666], [3.076146, 4.15578, 6.384759], [1.844682, 6.146697, 5.900631], [3.074618, 2.451846, 4.848781], [5.53844, 4.948222, 14.37958], [6.768287, 1.255237, 15.443049], [5.5372, 3.255034, 15.928239], [6.764642, 5.373373, 16.425242], [5.533903, 7.370962, 17.070245], [6.766155, 2.05525, 17.684725], [5.535617, 4.12934, 18.203618], [6.764748, 6.157893, 18.802952], [3.075395, 0.816823, 0.337118], [4.305475, 2.901039, 0.893747], [3.075652, 4.936435, 1.48645], [4.305475, 6.966883, 2.084036], [3.075394, 1.662814, 2.600135], [4.305475, 3.721848, 3.21881], [3.075993, 5.722499, 3.860422], [4.305475, 0.462489, 4.358425], [4.305475, 6.944124, 13.925838], [5.540339, 1.71602, 13.413336], [4.305475, 3.692368, 12.73822], [5.53999, 5.740031, 12.130947], [4.305475, 0.457432, 11.644491], [5.540629, 2.49548, 11.00692], [4.305475, 4.522622, 10.414332], [5.53774, 6.597542, 9.854311], [4.305475, 1.262904, 9.25997], [5.535528, 3.290631, 8.667705], [4.305475, 5.359063, 8.149082], [5.535271, 0.040155, 7.531952], [4.305475, 2.041285, 6.886133], [5.534803, 4.15578, 6.384759], [4.305475, 6.147825, 5.903714], [5.536332, 2.451846, 4.848781], [0.616074, 4.968293, 14.378323], [1.842662, 1.255237, 15.443049], [0.616074, 3.256769, 15.914633], [1.846308, 5.373373, 16.425242], [0.616074, 7.370128, 17.075041], [1.844794, 2.05525, 17.684725], [0.616074, 4.128769, 18.19836], [1.846201, 6.157893, 18.802952], [5.535555, 0.816823, 0.337118], [6.765273, 2.901094, 0.891423], [5.535297, 4.936435, 1.48645], [6.765009, 6.966642, 2.083862], [5.535555, 1.662814, 2.600135], [6.765426, 3.721865, 3.218409], [5.534957, 5.722499, 3.860422], [6.765284, 0.462301, 4.357648], [6.759729, 6.954577, 13.880589], [0.616074, 1.693388, 13.39509], [6.774601, 3.68842, 12.744477], [0.616074, 5.759486, 12.127268], [6.763695, 0.454271, 11.612466], [0.616074, 2.481096, 11.009095], [6.772011, 4.529861, 10.412346], [0.616074, 6.603027, 9.859675], [6.762903, 1.25614, 9.272672], [0.616074, 3.283886, 8.672211], [6.769868, 5.355295, 8.140827], [0.616074, 0.041021, 7.533953], [6.763744, 2.040798, 6.897666], [0.616074, 4.15246, 6.390513], [6.766267, 6.146697, 5.900631], [0.616074, 2.452236, 4.851831]]}, "relaxed_by_dft_angstrom": {"symbols": ["Ni", "Ni", "Ni", "Ni", "Ni", "Ni", "Ni", "Ni", "Ni", "Ni", "Ni", "Ni", "Ni", "Ni", "Ni", "Ni", "Ni", "Ni", "Ni", "Ni", "Ni", "Ni", "Ni", "Ni", "Ni", "Ni", "Ni", "Ni", "Ni", "Ni", "Ni", "Ni", "Ni", "Ni", "Ni", "Ni", "Ni", "Ni", "Ni", "Ni", "Ni", "Ni", "Ni", "Ni", "Ni", "Ni", "Ni", "Ni", "Ni", "Ni", "Ni", "Ni", "Al", "Ni", "Ni", "Ni", "Ni", "Ni", "Ni", "Ni", "Ni", "Ni", "Ni", "Ni", "Ni", "Ni", "Ni", "Ni", "Ni", "Ni", "Ni", "Ni", "Ni", "Ni", "Ni", "Ni", "Ni", "Ni", "Ni", "Ni", "Ni", "Ni", "Ni", "Ni", "Ni", "Ni", "Ni", "Ni", "Ni", "Ni", "Ni", "Ni", "Ni", "Ni", "Ni", "Ni"], "cell": [[7.378801, 0.0, 0.0], [0.0, 7.378801, 0.0], [0.0, 0.0, 19.057389]], "positions": [[3.072304, 4.944332, 14.37634], [4.305475, 1.267502, 15.447616], [3.074474, 3.250008, 15.922293], [4.305475, 5.366451, 16.422546], [3.07692, 7.36732, 17.071826], [4.305475, 2.055365, 17.687331], [3.07529, 4.127883, 18.201466], [4.305475, 6.154702, 18.802882], [0.616074, 0.815669, 0.337607], [1.845544, 2.90019, 0.890738], [0.616074, 4.934928, 1.485093], [1.846164, 6.965609, 2.084149], [0.616074, 1.662874, 2.600166], [1.845483, 3.720896, 3.218944], [0.616074, 5.721919, 3.857643], [1.845274, 0.462644, 4.356533], [1.852432, 6.952191, 13.880026], [3.067321, 1.722939, 13.422066], [1.833412, 3.690159, 12.740784], [3.069567, 5.739502, 12.128894], [1.843342, 0.458104, 11.615364], [3.067925, 2.499438, 11.005518], [1.837876, 4.532835, 10.41408], [3.071804, 6.601608, 9.854082], [1.847455, 1.258847, 9.273759], [3.075908, 3.295079, 8.666374], [1.841147, 5.354903, 8.141151], [3.07569, 0.040508, 7.533172], [1.848347, 2.041576, 6.897145], [3.075973, 4.158529, 6.380915], [1.843976, 6.149488, 5.900781], [3.074855, 2.450699, 4.848775], [5.538645, 4.944332, 14.37634], [6.768499, 1.250398, 15.444752], [5.536476, 3.250008, 15.922293], [6.764687, 5.371548, 16.423482], [5.534029, 7.36732, 17.071826], [6.7661, 2.053605, 17.683658], [5.535659, 4.127883, 18.201466], [6.764798, 6.155229, 18.803553], [3.075693, 0.815017, 0.336086], [4.305475, 2.900121, 0.892088], [3.075432, 4.934944, 1.487245], [4.305475, 6.965341, 2.084421], [3.07562, 1.662095, 2.599416], [4.305475, 3.720841, 3.219171], [3.075744, 5.721124, 3.862476], [4.305475, 0.461459, 4.357873], [4.305475, 6.936393, 13.936068], [5.543629, 1.722939, 13.422066], [4.305475, 3.690911, 12.733913], [5.541383, 5.739502, 12.128894], [4.305475, 0.466108, 11.654483], [5.543024, 2.499438, 11.005518], [4.305475, 4.525133, 10.413994], [5.539145, 6.601608, 9.854082], [4.305475, 1.264855, 9.255625], [5.535041, 3.295079, 8.666374], [4.305475, 5.360912, 8.150706], [5.535259, 0.040508, 7.533172], [4.305475, 2.042656, 6.886046], [5.534976, 4.158529, 6.380915], [4.305475, 6.150168, 5.905342], [5.536095, 2.450699, 4.848775], [0.616074, 4.966332, 14.37759], [1.84245, 1.250398, 15.444752], [0.616074, 3.253214, 15.91261], [1.846262, 5.371548, 16.423482], [0.616074, 7.367338, 17.077409], [1.84485, 2.053605, 17.683658], [0.616074, 4.127607, 18.196994], [1.846152, 6.155229, 18.803553], [5.535256, 0.815017, 0.336086], [6.765405, 2.90019, 0.890738], [5.535517, 4.934944, 1.487245], [6.764786, 6.965609, 2.084149], [5.53533, 1.662095, 2.599416], [6.765467, 3.720896, 3.218944], [5.535205, 5.721124, 3.862476], [6.765675, 0.462644, 4.356533], [6.758517, 6.952191, 13.880026], [0.616074, 1.703859, 13.401101], [6.777537, 3.690159, 12.740784], [0.616074, 5.76149, 12.127927], [6.767608, 0.458104, 11.615364], [0.616074, 2.483073, 11.00802], [6.773073, 4.532835, 10.41408], [0.616074, 6.604026, 9.860589], [6.763494, 1.258847, 9.273759], [0.616074, 3.285745, 8.671423], [6.769802, 5.354903, 8.141151], [0.616074, 0.041299, 7.536875], [6.762603, 2.041576, 6.897145], [0.616074, 4.154866, 6.392203], [6.766973, 6.149488, 5.900781], [0.616074, 2.451863, 4.852723]]}}, {"cell": "Σ9(221) tilt boundary with one Al", "site": "in place of one Ni, 0.1 Å from site 2, with like sites only 2.46 Å apart, 11 neighbours at 2.31–2.83 Å and the next at 3.30", "energy_from_the_grain_eV": -0.05, "dft_version": "0.2.0", "k_mesh": [5, 5, 2], "energy_eV": -555835.1030519544, "stress_GPa": [[1.083, -0.0, -0.0], [-0.0, -0.5435, 0.1353], [-0.0, 0.1353, -0.8615]], "total_site_moment_bohr_magnetons": 74.14, "start_made_by": "relaxation in the learned potential PET-OMat", "start_angstrom": {"symbols": ["Ni", "Ni", "Ni", "Ni", "Ni", "Ni", "Ni", "Ni", "Ni", "Ni", "Ni", "Ni", "Ni", "Ni", "Ni", "Ni", "Ni", "Ni", "Ni", "Ni", "Ni", "Ni", "Ni", "Ni", "Ni", "Ni", "Ni", "Ni", "Ni", "Ni", "Ni", "Ni", "Ni", "Ni", "Ni", "Ni", "Ni", "Ni", "Ni", "Ni", "Ni", "Ni", "Ni", "Ni", "Ni", "Ni", "Ni", "Ni", "Ni", "Ni", "Ni", "Ni", "Ni", "Ni", "Ni", "Ni", "Ni", "Ni", "Ni", "Ni", "Ni", "Ni", "Ni", "Ni", "Ni", "Ni", "Al", "Ni", "Ni", "Ni", "Ni", "Ni", "Ni", "Ni", "Ni", "Ni", "Ni", "Ni", "Ni", "Ni", "Ni", "Ni", "Ni", "Ni", "Ni", "Ni", "Ni", "Ni", "Ni", "Ni", "Ni", "Ni", "Ni", "Ni", "Ni", "Ni"], "cell": [[7.378801, 0.0, 0.0], [0.0, 7.378801, 0.0], [0.0, 0.0, 19.057389]], "positions": [[3.071693, 4.97667, 14.382307], [4.305475, 1.244831, 15.448988], [3.08209, 3.248111, 15.913518], [4.305475, 5.367939, 16.431499], [3.082817, 7.370207, 17.098236], [4.305475, 2.0503, 17.689352], [3.074648, 4.120499, 18.198918], [4.305475, 6.143795, 18.814599], [0.616074, 0.813505, 0.339646], [1.844233, 2.899087, 0.891003], [0.616074, 4.93353, 1.501907], [1.845286, 6.963405, 2.091069], [0.616074, 1.661864, 2.600891], [1.846319, 3.716685, 3.22555], [0.616074, 5.717094, 3.867124], [1.845647, 0.460901, 4.360431], [1.854294, 6.972032, 13.831808], [3.076727, 1.71121, 13.40465], [1.841139, 3.704679, 12.75603], [3.077657, 5.755219, 12.118569], [1.84812, 0.462864, 11.595255], [3.075469, 2.490158, 11.017506], [1.846529, 4.519145, 10.414661], [3.076799, 6.604057, 9.859379], [1.846135, 1.265115, 9.268989], [3.075963, 3.290905, 8.670383], [1.846367, 5.362272, 8.150167], [3.076016, 0.045234, 7.536902], [1.845908, 2.045621, 6.898914], [3.076038, 4.157689, 6.389571], [1.846099, 6.149905, 5.906947], [3.076218, 2.44854, 4.856517], [5.539257, 4.97667, 14.382307], [6.75192, 1.20594, 15.443156], [5.52886, 3.248111, 15.913518], [6.760337, 5.376209, 16.4292], [5.528132, 7.370207, 17.098236], [6.765785, 2.052767, 17.684702], [5.536301, 4.120499, 18.198918], [6.765736, 6.148245, 18.812746], [3.078116, 0.809012, 0.351318], [4.305475, 2.89663, 0.894968], [3.074068, 4.929195, 1.492248], [4.305475, 6.961254, 2.092282], [3.075311, 1.662273, 2.605508], [4.305475, 3.717985, 3.224568], [3.075935, 5.718404, 3.865916], [4.305475, 0.460361, 4.36174], [4.305475, 6.959054, 13.877294], [5.534223, 1.71121, 13.40465], [4.305475, 3.704911, 12.750321], [5.533292, 5.755219, 12.118569], [4.305475, 0.45999, 11.614643], [5.535481, 2.490158, 11.017506], [4.305475, 4.518795, 10.41522], [5.534151, 6.604057, 9.859379], [4.305475, 1.263527, 9.27516], [5.534986, 3.290905, 8.670383], [4.305475, 5.362636, 8.151838], [5.534933, 0.045234, 7.536902], [4.305475, 2.044693, 6.901084], [5.534911, 4.157689, 6.389571], [4.305475, 6.14974, 5.907812], [5.534731, 2.44854, 4.856517], [0.616074, 5.034671, 14.369277], [1.859029, 1.20594, 15.443156], [0.616074, 3.228724, 15.814244], [1.850613, 5.376209, 16.4292], [0.616074, 7.366594, 17.08861], [1.845164, 2.052767, 17.684702], [0.616074, 4.124196, 18.19229], [1.845213, 6.148245, 18.812746], [5.532834, 0.809012, 0.351318], [6.766716, 2.899087, 0.891003], [5.536882, 4.929195, 1.492248], [6.765663, 6.963405, 2.091069], [5.535638, 1.662273, 2.605508], [6.76463, 3.716685, 3.22555], [5.535015, 5.718404, 3.865916], [6.765303, 0.460901, 4.360431], [6.756656, 6.972032, 13.831808], [0.616074, 1.692173, 13.393212], [6.76981, 3.704679, 12.75603], [0.616074, 5.760102, 12.102417], [6.762829, 0.462864, 11.595255], [0.616074, 2.490861, 11.015561], [6.76442, 4.519145, 10.414661], [0.616074, 6.606086, 9.851147], [6.764814, 1.265115, 9.268989], [0.616074, 3.291981, 8.669477], [6.764583, 5.362272, 8.150167], [0.616074, 0.045839, 7.533661], [6.765041, 2.045621, 6.898914], [0.616074, 4.157559, 6.388027], [6.764851, 6.149905, 5.906947], [0.616074, 2.447823, 4.854772]]}, "relaxed_by_dft_angstrom": {"symbols": ["Ni", "Ni", "Ni", "Ni", "Ni", "Ni", "Ni", "Ni", "Ni", "Ni", "Ni", "Ni", "Ni", "Ni", "Ni", "Ni", "Ni", "Ni", "Ni", "Ni", "Ni", "Ni", "Ni", "Ni", "Ni", "Ni", "Ni", "Ni", "Ni", "Ni", "Ni", "Ni", "Ni", "Ni", "Ni", "Ni", "Ni", "Ni", "Ni", "Ni", "Ni", "Ni", "Ni", "Ni", "Ni", "Ni", "Ni", "Ni", "Ni", "Ni", "Ni", "Ni", "Ni", "Ni", "Ni", "Ni", "Ni", "Ni", "Ni", "Ni", "Ni", "Ni", "Ni", "Ni", "Ni", "Ni", "Al", "Ni", "Ni", "Ni", "Ni", "Ni", "Ni", "Ni", "Ni", "Ni", "Ni", "Ni", "Ni", "Ni", "Ni", "Ni", "Ni", "Ni", "Ni", "Ni", "Ni", "Ni", "Ni", "Ni", "Ni", "Ni", "Ni", "Ni", "Ni", "Ni"], "cell": [[7.378801, 0.0, 0.0], [0.0, 7.378801, 0.0], [0.0, 0.0, 19.057389]], "positions": [[3.070218, 4.977667, 14.38526], [4.305475, 1.241923, 15.45203], [3.089789, 3.247324, 15.917425], [4.305475, 5.366138, 16.432258], [3.083925, 7.368937, 17.099541], [4.305475, 2.047096, 17.689681], [3.075637, 4.12155, 18.201575], [4.305475, 6.144264, 18.814965], [0.616074, 0.813015, 0.336598], [1.843117, 2.89698, 0.890994], [0.616074, 4.934711, 1.500104], [1.845044, 6.962782, 2.09053], [0.616074, 1.659097, 2.599913], [1.846099, 3.715758, 3.224266], [0.616074, 5.715583, 3.865202], [1.84565, 0.461313, 4.360456], [1.853387, 6.974963, 13.831876], [3.077849, 1.711151, 13.405179], [1.840528, 3.7058, 12.758921], [3.078277, 5.75652, 12.118544], [1.848265, 0.463493, 11.596253], [3.075118, 2.490512, 11.019178], [1.845957, 4.519521, 10.416296], [3.077148, 6.605515, 9.859418], [1.845992, 1.265729, 9.268499], [3.075806, 3.291063, 8.669975], [1.846519, 5.362808, 8.151014], [3.075967, 0.04588, 7.537523], [1.845834, 2.04703, 6.898052], [3.075886, 4.159058, 6.389235], [1.846234, 6.150777, 5.906366], [3.076065, 2.448755, 4.855997], [5.540731, 4.977667, 14.38526], [6.746317, 1.196961, 15.444568], [5.52116, 3.247324, 15.917425], [6.759122, 5.376144, 16.429522], [5.527024, 7.368937, 17.099541], [6.767327, 2.056242, 17.684134], [5.535312, 4.12155, 18.201575], [6.765107, 6.149799, 18.811352], [3.078431, 0.807644, 0.349922], [4.305475, 2.894783, 0.894435], [3.073073, 4.928293, 1.492736], [4.305475, 6.96033, 2.092253], [3.075102, 1.660727, 2.604835], [4.305475, 3.717094, 3.223462], [3.076227, 5.717131, 3.866928], [4.305475, 0.460702, 4.362738], [4.305475, 6.956326, 13.880257], [5.5331, 1.711151, 13.405179], [4.305475, 3.707235, 12.750626], [5.532672, 5.75652, 12.118544], [4.305475, 0.460795, 11.616306], [5.535832, 2.490512, 11.019178], [4.305475, 4.518344, 10.415805], [5.533802, 6.605515, 9.859418], [4.305475, 1.264326, 9.275178], [5.535143, 3.291063, 8.669975], [4.305475, 5.36249, 8.152386], [5.534982, 0.04588, 7.537523], [4.305475, 2.045724, 6.900295], [5.535064, 4.159058, 6.389235], [4.305475, 6.150795, 5.908123], [5.534884, 2.448755, 4.855997], [0.616074, 5.047518, 14.368435], [1.864632, 1.196961, 15.444568], [0.616074, 3.215906, 15.782628], [1.851828, 5.376144, 16.429522], [0.616074, 7.366155, 17.084084], [1.843622, 2.056242, 17.684134], [0.616074, 4.127225, 18.192376], [1.845842, 6.149799, 18.811352], [5.532518, 0.807644, 0.349922], [6.767833, 2.89698, 0.890994], [5.537876, 4.928293, 1.492736], [6.765906, 6.962782, 2.09053], [5.535847, 1.660727, 2.604835], [6.76485, 3.715758, 3.224266], [5.534722, 5.717131, 3.866928], [6.765299, 0.461313, 4.360456], [6.757562, 6.974963, 13.831876], [0.616074, 1.693687, 13.398512], [6.770421, 3.7058, 12.758921], [0.616074, 5.762003, 12.102022], [6.762685, 0.463493, 11.596253], [0.616074, 2.489821, 11.017425], [6.764992, 4.519521, 10.416296], [0.616074, 6.606665, 9.851239], [6.764957, 1.265729, 9.268499], [0.616074, 3.291873, 8.669753], [6.764431, 5.362808, 8.151014], [0.616074, 0.046409, 7.533341], [6.765115, 2.04703, 6.898052], [0.616074, 4.15906, 6.388609], [6.764716, 6.150777, 5.906366], [0.616074, 2.448809, 4.854]]}}, {"cell": "Σ9(221) tilt boundary with one Al", "site": "in place of one Ni, 0.1 Å from site 3, with like sites only 2.46 Å apart, 11 neighbours at 2.43–2.57 Å and the next at 2.93", "energy_from_the_grain_eV": -0.047, "dft_version": "0.2.0", "k_mesh": [5, 5, 2], "energy_eV": -555835.0988646939, "stress_GPa": [[0.9676, -0.0, -0.0], [-0.0, -0.4174, 0.1307], [-0.0, 0.1307, -0.9857]], "total_site_moment_bohr_magnetons": 74.21, "start_made_by": "relaxation in the learned potential PET-OMat", "start_angstrom": {"symbols": ["Ni", "Ni", "Ni", "Ni", "Ni", "Ni", "Ni", "Ni", "Ni", "Ni", "Ni", "Ni", "Ni", "Ni", "Ni", "Ni", "Ni", "Ni", "Ni", "Ni", "Ni", "Ni", "Ni", "Ni", "Ni", "Ni", "Ni", "Ni", "Al", "Ni", "Ni", "Ni", "Ni", "Ni", "Ni", "Ni", "Ni", "Ni", "Ni", "Ni", "Ni", "Ni", "Ni", "Ni", "Ni", "Ni", "Ni", "Ni", "Ni", "Ni", "Ni", "Ni", "Ni", "Ni", "Ni", "Ni", "Ni", "Ni", "Ni", "Ni", "Ni", "Ni", "Ni", "Ni", "Ni", "Ni", "Ni", "Ni", "Ni", "Ni", "Ni", "Ni", "Ni", "Ni", "Ni", "Ni", "Ni", "Ni", "Ni", "Ni", "Ni", "Ni", "Ni", "Ni", "Ni", "Ni", "Ni", "Ni", "Ni", "Ni", "Ni", "Ni", "Ni", "Ni", "Ni", "Ni"], "cell": [[7.378801, 0.0, 0.0], [0.0, 7.378801, 0.0], [0.0, 0.0, 19.057389]], "positions": [[3.076129, 4.952162, 14.380836], [4.306239, 1.27631, 15.431828], [3.076068, 3.265104, 15.927194], [4.305407, 5.387297, 16.420823], [3.075904, 7.386369, 17.061926], [4.306012, 2.066033, 17.681699], [3.075964, 4.142347, 18.19683], [4.305596, 6.172927, 18.796162], [0.615427, 0.82855, 0.329625], [1.845874, 2.91456, 0.88572], [0.616354, 4.951853, 1.477122], [1.845874, 6.975715, 2.070873], [0.615914, 1.675821, 2.588518], [1.845874, 3.738686, 3.208104], [0.616579, 5.734783, 3.864821], [1.845874, 0.471984, 4.333419], [1.845874, 6.944005, 13.903969], [3.075991, 1.681725, 13.389903], [1.845874, 3.680392, 12.748086], [3.074554, 5.738669, 12.138896], [1.845874, 0.43177, 11.630251], [3.075862, 2.466247, 11.01635], [1.845874, 4.496107, 10.420339], [3.075896, 6.575438, 9.878782], [1.845874, 1.236428, 9.293538], [3.077975, 3.269408, 8.66643], [1.845874, 5.339897, 8.159058], [3.088733, 0.006538, 7.575612], [1.845874, 1.980767, 6.870518], [3.076909, 4.173552, 6.381884], [1.845874, 6.179673, 5.912063], [3.083137, 2.473083, 4.827584], [5.535275, 4.955727, 14.381108], [6.764311, 1.27631, 15.431828], [5.535275, 3.266049, 15.925934], [6.765143, 5.387297, 16.420823], [5.535275, 7.386254, 17.064299], [6.764538, 2.066033, 17.681699], [5.535275, 4.142987, 18.19588], [6.764954, 6.172927, 18.796162], [3.076322, 0.82855, 0.329625], [4.306339, 2.914324, 0.885302], [3.075394, 4.951853, 1.477122], [4.304351, 6.979995, 2.083921], [3.075835, 1.675821, 2.588518], [4.310098, 3.74605, 3.202652], [3.075169, 5.734783, 3.864821], [4.305235, 0.47766, 4.361175], [4.304961, 6.946091, 13.896629], [5.535275, 1.678672, 13.387179], [4.306257, 3.680007, 12.753352], [5.535275, 5.743, 12.136508], [4.30405, 0.434985, 11.616138], [5.535275, 2.465806, 11.017767], [4.309829, 4.502947, 10.433258], [5.535275, 6.583734, 9.868634], [4.305399, 1.243783, 9.279221], [5.535275, 3.264489, 8.672692], [4.31145, 5.32934, 8.162126], [5.535275, 0.028763, 7.553354], [4.30473, 2.02115, 6.885501], [5.535275, 4.154186, 6.396615], [4.311784, 6.162842, 5.910116], [5.535275, 2.473115, 4.842754], [0.61562, 4.952162, 14.380836], [1.845874, 1.278003, 15.432606], [0.615681, 3.265104, 15.927194], [1.845874, 5.387246, 16.419431], [0.615844, 7.386369, 17.061926], [1.845874, 2.066527, 17.681639], [0.615785, 4.142347, 18.19683], [1.845874, 6.171872, 18.792577], [5.535275, 0.828791, 0.334946], [6.764211, 2.914324, 0.885302], [5.535275, 4.954357, 1.475559], [6.766199, 6.979995, 2.083921], [5.535275, 1.67716, 2.597797], [6.760452, 3.74605, 3.202652], [5.535275, 5.740034, 3.860114], [6.765315, 0.47766, 4.361175], [6.765588, 6.946091, 13.896629], [0.615757, 1.681725, 13.389903], [6.764293, 3.680007, 12.753352], [0.617195, 5.738669, 12.138896], [6.7665, 0.434985, 11.616138], [0.615886, 2.466247, 11.01635], [6.760721, 4.502947, 10.433258], [0.615853, 6.575438, 9.878782], [6.765151, 1.243783, 9.279221], [0.613774, 3.269408, 8.66643], [6.759099, 5.32934, 8.162126], [0.603016, 0.006538, 7.575612], [6.76582, 2.02115, 6.885501], [0.61484, 4.173552, 6.381884], [6.758765, 6.162842, 5.910116], [0.608611, 2.473083, 4.827584]]}, "relaxed_by_dft_angstrom": {"symbols": ["Ni", "Ni", "Ni", "Ni", "Ni", "Ni", "Ni", "Ni", "Ni", "Ni", "Ni", "Ni", "Ni", "Ni", "Ni", "Ni", "Ni", "Ni", "Ni", "Ni", "Ni", "Ni", "Ni", "Ni", "Ni", "Ni", "Ni", "Ni", "Al", "Ni", "Ni", "Ni", "Ni", "Ni", "Ni", "Ni", "Ni", "Ni", "Ni", "Ni", "Ni", "Ni", "Ni", "Ni", "Ni", "Ni", "Ni", "Ni", "Ni", "Ni", "Ni", "Ni", "Ni", "Ni", "Ni", "Ni", "Ni", "Ni", "Ni", "Ni", "Ni", "Ni", "Ni", "Ni", "Ni", "Ni", "Ni", "Ni", "Ni", "Ni", "Ni", "Ni", "Ni", "Ni", "Ni", "Ni", "Ni", "Ni", "Ni", "Ni", "Ni", "Ni", "Ni", "Ni", "Ni", "Ni", "Ni", "Ni", "Ni", "Ni", "Ni", "Ni", "Ni", "Ni", "Ni", "Ni"], "cell": [[7.378801, 0.0, 0.0], [0.0, 7.378801, 0.0], [0.0, 0.0, 19.057389]], "positions": [[3.075761, 4.953183, 14.381392], [4.306764, 1.275356, 15.432446], [3.076223, 3.264295, 15.926634], [4.305393, 5.386159, 16.420936], [3.075399, 7.386072, 17.061808], [4.306016, 2.066296, 17.682145], [3.076116, 4.141811, 18.197397], [4.305736, 6.172199, 18.796351], [0.615616, 0.827922, 0.329853], [1.845874, 2.914476, 0.887101], [0.616785, 4.951047, 1.479458], [1.845874, 6.975098, 2.073433], [0.617025, 1.676457, 2.590634], [1.845874, 3.736519, 3.211302], [0.618797, 5.732768, 3.867301], [1.845874, 0.478364, 4.335284], [1.845874, 6.944491, 13.898975], [3.076058, 1.681783, 13.389743], [1.845874, 3.681703, 12.748285], [3.074867, 5.739518, 12.138055], [1.845874, 0.431929, 11.62845], [3.075501, 2.466721, 11.017563], [1.845874, 4.495503, 10.421659], [3.075002, 6.573743, 9.877601], [1.845874, 1.239366, 9.292352], [3.078006, 3.270417, 8.666331], [1.845874, 5.338457, 8.162104], [3.096764, 0.003224, 7.579182], [1.845874, 1.973123, 6.860395], [3.075324, 4.180123, 6.38041], [1.845874, 6.18817, 5.917711], [3.089802, 2.474333, 4.830006], [5.535275, 4.956614, 14.381315], [6.763785, 1.275356, 15.432446], [5.535275, 3.266015, 15.924984], [6.765157, 5.386159, 16.420936], [5.535275, 7.385949, 17.065686], [6.764534, 2.066296, 17.682145], [5.535275, 4.143038, 18.195226], [6.764814, 6.172199, 18.796351], [3.076133, 0.827922, 0.329853], [4.30609, 2.914443, 0.885931], [3.074964, 4.951047, 1.479458], [4.303822, 6.979767, 2.083184], [3.074724, 1.676457, 2.590634], [4.312906, 3.746591, 3.204666], [3.072952, 5.732768, 3.867301], [4.306641, 0.478105, 4.355196], [4.304707, 6.946601, 13.895154], [5.535275, 1.680395, 13.388428], [4.306008, 3.681919, 12.752205], [5.535275, 5.743281, 12.135971], [4.303507, 0.435198, 11.616632], [5.535275, 2.465419, 11.018074], [4.310787, 4.501956, 10.43236], [5.535275, 6.583023, 9.866265], [4.305747, 1.243819, 9.280333], [5.535275, 3.265202, 8.668281], [4.312348, 5.32504, 8.158494], [5.535275, 0.027091, 7.557477], [4.305787, 2.017018, 6.885286], [5.535275, 4.157982, 6.390845], [4.312348, 6.167878, 5.907653], [5.535275, 2.468242, 4.846905], [0.615988, 4.953183, 14.381392], [1.845874, 1.276679, 15.432235], [0.615525, 3.264295, 15.926634], [1.845874, 5.385297, 16.42095], [0.61635, 7.386072, 17.061808], [1.845874, 2.066024, 17.682367], [0.615633, 4.141811, 18.197397], [1.845874, 6.170782, 18.794205], [5.535275, 0.828227, 0.33388], [6.764459, 2.914443, 0.885931], [5.535275, 4.953609, 1.477437], [6.766727, 6.979767, 2.083184], [5.535275, 1.679222, 2.595605], [6.757644, 3.746591, 3.204666], [5.535275, 5.740728, 3.859895], [6.763909, 0.478105, 4.355196], [6.765843, 6.946601, 13.895154], [0.615691, 1.681783, 13.389743], [6.764542, 3.681919, 12.752205], [0.616881, 5.739518, 12.138055], [6.767042, 0.435198, 11.616632], [0.616248, 2.466721, 11.017563], [6.759763, 4.501956, 10.43236], [0.616747, 6.573743, 9.877601], [6.764803, 1.243819, 9.280333], [0.613742, 3.270417, 8.666331], [6.758201, 5.32504, 8.158494], [0.594984, 0.003224, 7.579182], [6.764763, 2.017018, 6.885286], [0.616425, 4.180123, 6.38041], [6.758201, 6.167878, 5.907653], [0.601947, 2.474333, 4.830006]]}}, {"cell": "clean Σ5(100) twist boundary", "dft_version": "0.2.0", "k_mesh": [4, 4, 2], "energy_eV": -584519.1276178955, "stress_GPa": [[1.8382, 0.0, -0.0], [0.0, 1.8382, -0.0], [-0.0, -0.0, 0.2944]], "total_site_moment_bohr_magnetons": 81.76, "start_made_by": "relaxation in the learned potential PET-OMat", "start_angstrom": {"symbols": ["Ni", "Ni", "Ni", "Ni", "Ni", "Ni", "Ni", "Ni", "Ni", "Ni", "Ni", "Ni", "Ni", "Ni", "Ni", "Ni", "Ni", "Ni", "Ni", "Ni", "Ni", "Ni", "Ni", "Ni", "Ni", "Ni", "Ni", "Ni", "Ni", "Ni", "Ni", "Ni", "Ni", "Ni", "Ni", "Ni", "Ni", "Ni", "Ni", "Ni", "Ni", "Ni", "Ni", "Ni", "Ni", "Ni", "Ni", "Ni", "Ni", "Ni", "Ni", "Ni", "Ni", "Ni", "Ni", "Ni", "Ni", "Ni", "Ni", "Ni", "Ni", "Ni", "Ni", "Ni", "Ni", "Ni", "Ni", "Ni", "Ni", "Ni", "Ni", "Ni", "Ni", "Ni", "Ni", "Ni", "Ni", "Ni", "Ni", "Ni", "Ni", "Ni", "Ni", "Ni", "Ni", "Ni", "Ni", "Ni", "Ni", "Ni", "Ni", "Ni", "Ni", "Ni", "Ni", "Ni", "Ni", "Ni", "Ni", "Ni"], "cell": [[7.378801, -2.4596, 0.0], [2.4596, 7.378801, 0.0], [0.0, 0.0, 17.910358]], "positions": [[7.440753, 2.481685, 14.490384], [2.401467, 2.464454, 14.490384], [2.470125, 4.872627, 14.490384], [4.92111, 2.47307, 14.270208], [7.372094, 0.073512, 14.490384], [8.627154, 3.716359, 16.165516], [3.704799, 3.686226, 16.165516], [6.13742, 1.259913, 16.165516], [1.215066, 1.22978, 16.165516], [8.61051, 1.243269, 16.227133], [7.38071, -2.446131, 0.010575], [7.368825, 0.003515, 0.010575], [7.370756, 2.484954, 0.010575], [2.471463, 2.461185, 0.010575], [2.473394, 4.942624, 0.010575], [1.215066, 1.22978, 1.765991], [8.61051, 1.243269, 1.704374], [8.627154, 3.716359, 1.765991], [3.704799, 3.686226, 1.765991], [6.13742, 1.259913, 1.765991], [2.401467, 2.464454, 3.441123], [2.470125, 4.872627, 3.441123], [7.38071, -2.446131, 3.661299], [7.372094, 0.073512, 3.441123], [7.440753, 2.481685, 3.441123], [2.750388, 5.713415, 12.396301], [7.091832, -0.767276, 12.396301], [6.599965, 2.761948, 12.396301], [8.61051, 1.243269, 12.616478], [3.242254, 2.184191, 12.396301], [6.909568, 1.00253, 10.72117], [1.472448, 2.001927, 10.72117], [8.369771, 2.944212, 10.72117], [2.932652, 3.943609, 10.72117], [7.38071, -2.446131, 10.659552], [8.61051, 1.243269, 8.965753], [3.184296, 2.223574, 8.965753], [2.711005, 5.655456, 8.965753], [7.131214, -0.709317, 8.965753], [6.657924, 2.722565, 8.965753], [2.932652, 3.943609, 7.210337], [4.92111, 2.47307, 7.271954], [6.909568, 1.00253, 7.210337], [1.472448, 2.001927, 7.210337], [8.369771, 2.944212, 7.210337], [7.091832, -0.767276, 5.535205], [6.599965, 2.761948, 5.535205], [8.61051, 1.243269, 5.315029], [3.242254, 2.184191, 5.535205], [2.750388, 5.713415, 5.535205], [2.521552, 0.022085, 14.490384], [7.320667, 4.924054, 14.490384], [4.929725, -0.046574, 14.490384], [7.38071, -2.446131, 14.270208], [4.912494, 4.992713, 14.490384], [3.707953, 1.256759, 16.165516], [6.164399, -1.232974, 16.165516], [3.67782, 6.179113, 16.165516], [6.134266, 3.68938, 16.165516], [3.69131, -1.216331, 16.227133], [4.92111, 2.47307, 0.010575], [4.909225, 4.922716, 0.010575], [2.451556, 0.025354, 0.010575], [7.390664, 4.920785, 0.010575], [4.932995, 0.023423, 0.010575], [6.134266, 3.68938, 1.765991], [3.69131, -1.216331, 1.704374], [3.707953, 1.256759, 1.765991], [6.164399, -1.232974, 1.765991], [3.67782, 6.179113, 1.765991], [7.320667, 4.924054, 3.441123], [4.929725, -0.046574, 3.441123], [4.92111, 2.47307, 3.661299], [4.912494, 4.992713, 3.441123], [2.521552, 0.022085, 3.441123], [5.209988, 0.794214, 12.396301], [4.632232, 4.151925, 12.396301], [1.680764, 0.302347, 12.396301], [3.69131, -1.216331, 12.616478], [8.161455, 4.643792, 12.396301], [4.449968, 5.921731, 10.72117], [6.391649, 4.461528, 10.72117], [3.450571, 0.484611, 10.72117], [5.392252, -0.975592, 10.72117], [4.92111, 2.47307, 10.659552], [3.69131, -1.216331, 8.965753], [8.103496, 4.683174, 8.965753], [5.170605, 0.736255, 8.965753], [4.671614, 4.209884, 8.965753], [1.738723, 0.262965, 8.965753], [5.392252, -0.975592, 7.210337], [7.38071, -2.446131, 7.271954], [4.449968, 5.921731, 7.210337], [6.391649, 4.461528, 7.210337], [3.450571, 0.484611, 7.210337], [4.632232, 4.151925, 5.535205], [1.680764, 0.302347, 5.535205], [3.69131, -1.216331, 5.315029], [8.161455, 4.643792, 5.535205], [5.209988, 0.794214, 5.535205]]}, "relaxed_by_dft_angstrom": {"symbols": ["Ni", "Ni", "Ni", "Ni", "Ni", "Ni", "Ni", "Ni", "Ni", "Ni", "Ni", "Ni", "Ni", "Ni", "Ni", "Ni", "Ni", "Ni", "Ni", "Ni", "Ni", "Ni", "Ni", "Ni", "Ni", "Ni", "Ni", "Ni", "Ni", "Ni", "Ni", "Ni", "Ni", "Ni", "Ni", "Ni", "Ni", "Ni", "Ni", "Ni", "Ni", "Ni", "Ni", "Ni", "Ni", "Ni", "Ni", "Ni", "Ni", "Ni", "Ni", "Ni", "Ni", "Ni", "Ni", "Ni", "Ni", "Ni", "Ni", "Ni", "Ni", "Ni", "Ni", "Ni", "Ni", "Ni", "Ni", "Ni", "Ni", "Ni", "Ni", "Ni", "Ni", "Ni", "Ni", "Ni", "Ni", "Ni", "Ni", "Ni", "Ni", "Ni", "Ni", "Ni", "Ni", "Ni", "Ni", "Ni", "Ni", "Ni", "Ni", "Ni", "Ni", "Ni", "Ni", "Ni", "Ni", "Ni", "Ni", "Ni"], "cell": [[7.378801, -2.4596, 0.0], [2.4596, 7.378801, 0.0], [0.0, 0.0, 17.910358]], "positions": [[7.438631, 2.476388, 14.48722], [2.403589, 2.469751, 14.48722], [2.464828, 4.874749, 14.48722], [4.92111, 2.47307, 14.270593], [7.377391, 0.07139, 14.48722], [8.626785, 3.713868, 16.164908], [3.702307, 3.686595, 16.164908], [6.139912, 1.259544, 16.164908], [1.215434, 1.232271, 16.164908], [8.61051, 1.24327, 16.226609], [7.38071, -2.446131, 0.010574], [7.368129, 0.004478, 0.010574], [7.371718, 2.485651, 0.010574], [2.470501, 2.460488, 0.010574], [2.474091, 4.941661, 0.010574], [1.215434, 1.232271, 1.766598], [8.61051, 1.24327, 1.704898], [8.626785, 3.713868, 1.766598], [3.702307, 3.686595, 1.766598], [6.139912, 1.259544, 1.766598], [2.403589, 2.469751, 3.444287], [2.464828, 4.874749, 3.444287], [7.38071, -2.446131, 3.660914], [7.377391, 0.07139, 3.444287], [7.438631, 2.476388, 3.444287], [2.744877, 5.714895, 12.399466], [7.097343, -0.768756, 12.399466], [6.598485, 2.756437, 12.399466], [8.61051, 1.24327, 12.616093], [3.243735, 2.189702, 12.399466], [6.907353, 1.003731, 10.721777], [1.471248, 1.999712, 10.721777], [8.370971, 2.946427, 10.721777], [2.934866, 3.942408, 10.721777], [7.38071, -2.446131, 10.660077], [8.61051, 1.24327, 8.965753], [3.184647, 2.222439, 8.965753], [2.71214, 5.655807, 8.965753], [7.13008, -0.709668, 8.965753], [6.657572, 2.7237, 8.965753], [2.934866, 3.942408, 7.209729], [4.92111, 2.47307, 7.27143], [6.907353, 1.003731, 7.209729], [1.471248, 1.999712, 7.209729], [8.370971, 2.946427, 7.209729], [7.097343, -0.768756, 5.532041], [6.598485, 2.756437, 5.532041], [8.61051, 1.24327, 5.315414], [3.243735, 2.189702, 5.532041], [2.744877, 5.714895, 5.532041], [2.51943, 0.016788, 14.48722], [7.322789, 4.929351, 14.48722], [4.924429, -0.044452, 14.48722], [7.38071, -2.446131, 14.270593], [4.917791, 4.990591, 14.48722], [3.707585, 1.254267, 16.164908], [6.161908, -1.232606, 16.164908], [3.680312, 6.178745, 16.164908], [6.134635, 3.691872, 16.164908], [3.69131, -1.216331, 16.226609], [4.92111, 2.47307, 0.010574], [4.908528, 4.923678, 0.010574], [2.452518, 0.026051, 0.010574], [7.389702, 4.920088, 0.010574], [4.933691, 0.022461, 0.010574], [6.134635, 3.691872, 1.766598], [3.69131, -1.216331, 1.704898], [3.707585, 1.254267, 1.766598], [6.161908, -1.232606, 1.766598], [3.680312, 6.178745, 1.766598], [7.322789, 4.929351, 3.444287], [4.924429, -0.044452, 3.444287], [4.92111, 2.47307, 3.660914], [4.917791, 4.990591, 3.444287], [2.51943, 0.016788, 3.444287], [5.204477, 0.795695, 12.399466], [4.637742, 4.150444, 12.399466], [1.679284, 0.296837, 12.399466], [3.69131, -1.216331, 12.616093], [8.162935, 4.649302, 12.399466], [4.447753, 5.922931, 10.721777], [6.390448, 4.459313, 10.721777], [3.451771, 0.486826, 10.721777], [5.394467, -0.976792, 10.721777], [4.92111, 2.47307, 10.660077], [3.69131, -1.216331, 8.965753], [8.103848, 4.68204, 8.965753], [5.17174, 0.736607, 8.965753], [4.670479, 4.209532, 8.965753], [1.738372, 0.264099, 8.965753], [5.394467, -0.976792, 7.209729], [7.38071, -2.446131, 7.27143], [4.447753, 5.922931, 7.209729], [6.390448, 4.459313, 7.209729], [3.451771, 0.486826, 7.209729], [4.637742, 4.150444, 5.532041], [1.679284, 0.296837, 5.532041], [3.69131, -1.216331, 5.315414], [8.162935, 4.649302, 5.532041], [5.204477, 0.795695, 5.532041]]}}, {"cell": "Σ5(100) twist boundary with one Al", "site": "in place of one Ni, 0.0 Å from site 2, 12 neighbours at 2.55–2.56 Å and the next at 3.42", "energy_from_the_grain_eV": -0.189, "dft_version": "0.2.0", "k_mesh": [4, 4, 2], "energy_eV": -579215.8616760994, "stress_GPa": [[1.4944, -0.0, -0.0], [-0.0, 1.4944, 0.0], [-0.0, 0.0, -0.0737]], "total_site_moment_bohr_magnetons": 79.34, "start_made_by": "relaxation in the learned potential PET-OMat", "start_angstrom": {"symbols": ["Ni", "Ni", "Ni", "Al", "Ni", "Ni", "Ni", "Ni", "Ni", "Ni", "Ni", "Ni", "Ni", "Ni", "Ni", "Ni", "Ni", "Ni", "Ni", "Ni", "Ni", "Ni", "Ni", "Ni", "Ni", "Ni", "Ni", "Ni", "Ni", "Ni", "Ni", "Ni", "Ni", "Ni", "Ni", "Ni", "Ni", "Ni", "Ni", "Ni", "Ni", "Ni", "Ni", "Ni", "Ni", "Ni", "Ni", "Ni", "Ni", "Ni", "Ni", "Ni", "Ni", "Ni", "Ni", "Ni", "Ni", "Ni", "Ni", "Ni", "Ni", "Ni", "Ni", "Ni", "Ni", "Ni", "Ni", "Ni", "Ni", "Ni", "Ni", "Ni", "Ni", "Ni", "Ni", "Ni", "Ni", "Ni", "Ni", "Ni", "Ni", "Ni", "Ni", "Ni", "Ni", "Ni", "Ni", "Ni", "Ni", "Ni", "Ni", "Ni", "Ni", "Ni", "Ni", "Ni", "Ni", "Ni", "Ni", "Ni"], "cell": [[7.378801, -2.4596, 0.0], [2.4596, 7.378801, 0.0], [0.0, 0.0, 17.910358]], "positions": [[7.465185, 2.478537, 14.491372], [2.378469, 2.47454, 14.491372], [2.484515, 4.875186, 14.489209], [4.921827, 2.476538, 14.290273], [7.359138, 0.077891, 14.489209], [8.632858, 3.7149, 16.17503], [3.700016, 3.6964, 16.177753], [6.143638, 1.256676, 16.177753], [1.210794, 1.238176, 16.17503], [8.611227, 1.246738, 16.23689], [7.381427, -2.442662, 0.022487], [7.3734, 0.002692, 0.024812], [7.372332, 2.489061, 0.01924], [2.471322, 2.464016, 0.01924], [2.470255, 4.950384, 0.024812], [1.21656, 1.235518, 1.776984], [8.611227, 1.246738, 1.713116], [8.627093, 3.717558, 1.776984], [3.703036, 3.689723, 1.772238], [6.140617, 1.263353, 1.772238], [2.404772, 2.473906, 3.450396], [2.466797, 4.877727, 3.450153], [7.381427, -2.442662, 3.669903], [7.376856, 0.07535, 3.450153], [7.438882, 2.479171, 3.450396], [2.744427, 5.71841, 12.399561], [7.099226, -0.765334, 12.399561], [6.601121, 2.755314, 12.397485], [8.611227, 1.246738, 12.614869], [3.242533, 2.197762, 12.397485], [6.90809, 1.006923, 10.722046], [1.465656, 2.002056, 10.717928], [8.377997, 2.95102, 10.717928], [2.935563, 3.946153, 10.722046], [7.381427, -2.442662, 10.660944], [8.611227, 1.246738, 8.966338], [3.184966, 2.225616, 8.968204], [2.712679, 5.659262, 8.965849], [7.130975, -0.706186, 8.965849], [6.658687, 2.72746, 8.968204], [2.934906, 3.94532, 7.212372], [4.921827, 2.476538, 7.274775], [6.908746, 1.007756, 7.212372], [1.472889, 2.002407, 7.213292], [8.370765, 2.95067, 7.213292], [7.099092, -0.764962, 5.536712], [6.598886, 2.760764, 5.536305], [8.611227, 1.246738, 5.320342], [3.244769, 2.192312, 5.536305], [2.744561, 5.718039, 5.536712], [2.523179, 0.039226, 14.489209], [7.320474, 4.91385, 14.489209], [4.923826, -0.06682, 14.491372], [7.381427, -2.442662, 14.275928], [4.919828, 5.019896, 14.491372], [3.701966, 1.254727, 16.177753], [6.160188, -1.234494, 16.17503], [3.683466, 6.187571, 16.17503], [6.141689, 3.698349, 16.177753], [3.692027, -1.212862, 16.23689], [4.921827, 2.476538, 0.015404], [4.909304, 4.927043, 0.01924], [2.44798, 0.024966, 0.024812], [7.395674, 4.92811, 0.024812], [4.934348, 0.026033, 0.01924], [6.135011, 3.695329, 1.772238], [3.692027, -1.212862, 1.713116], [3.708643, 1.257748, 1.772238], [6.162846, -1.228729, 1.776984], [3.680808, 6.181805, 1.776984], [7.323015, 4.931568, 3.450153], [4.92446, -0.040517, 3.450396], [4.921827, 2.476538, 3.666449], [4.919194, 4.993593, 3.450396], [2.520638, 0.021508, 3.450153], [5.200603, 0.797245, 12.397485], [4.64305, 4.155831, 12.397485], [1.679954, 0.29914, 12.399561], [3.692027, -1.212862, 12.614869], [8.163699, 4.653937, 12.399561], [4.447346, 5.932709, 10.717928], [6.391442, 4.462801, 10.722046], [3.452211, 0.490275, 10.722046], [5.396309, -0.979632, 10.717928], [4.921827, 2.476538, 10.657675], [3.692027, -1.212862, 8.966338], [8.104552, 4.685687, 8.965849], [5.172749, 0.739678, 8.968204], [4.670905, 4.213398, 8.968204], [1.739103, 0.267389, 8.965849], [5.395958, -0.9724, 7.213292], [7.381427, -2.442662, 7.273056], [4.447696, 5.925476, 7.213292], [6.390609, 4.463458, 7.212372], [3.453044, 0.489619, 7.212372], [4.637601, 4.153596, 5.536305], [1.680325, 0.299274, 5.536712], [3.692027, -1.212862, 5.320342], [8.163327, 4.653803, 5.536712], [5.206053, 0.79948, 5.536305]]}, "relaxed_by_dft_angstrom": {"symbols": ["Ni", "Ni", "Ni", "Al", "Ni", "Ni", "Ni", "Ni", "Ni", "Ni", "Ni", "Ni", "Ni", "Ni", "Ni", "Ni", "Ni", "Ni", "Ni", "Ni", "Ni", "Ni", "Ni", "Ni", "Ni", "Ni", "Ni", "Ni", "Ni", "Ni", "Ni", "Ni", "Ni", "Ni", "Ni", "Ni", "Ni", "Ni", "Ni", "Ni", "Ni", "Ni", "Ni", "Ni", "Ni", "Ni", "Ni", "Ni", "Ni", "Ni", "Ni", "Ni", "Ni", "Ni", "Ni", "Ni", "Ni", "Ni", "Ni", "Ni", "Ni", "Ni", "Ni", "Ni", "Ni", "Ni", "Ni", "Ni", "Ni", "Ni", "Ni", "Ni", "Ni", "Ni", "Ni", "Ni", "Ni", "Ni", "Ni", "Ni", "Ni", "Ni", "Ni", "Ni", "Ni", "Ni", "Ni", "Ni", "Ni", "Ni", "Ni", "Ni", "Ni", "Ni", "Ni", "Ni", "Ni", "Ni", "Ni", "Ni"], "cell": [[7.378801, -2.4596, 0.0], [2.4596, 7.378801, 0.0], [0.0, 0.0, 17.910358]], "positions": [[7.470403, 2.479683, 14.487635], [2.373251, 2.473393, 14.487635], [2.491535, 4.872761, 14.491783], [4.921827, 2.476538, 14.290566], [7.352118, 0.080315, 14.491783], [8.633986, 3.71087, 16.176651], [3.69596, 3.695659, 16.18261], [6.147693, 1.257418, 16.18261], [1.209667, 1.242206, 16.176651], [8.611227, 1.246738, 16.237611], [7.381427, -2.442662, 0.024229], [7.373906, 0.002438, 0.02592], [7.37291, 2.489353, 0.021672], [2.470744, 2.463723, 0.021672], [2.469747, 4.950639, 0.02592], [1.216571, 1.234899, 1.777446], [8.611227, 1.246738, 1.713884], [8.627082, 3.718177, 1.777446], [3.702823, 3.689398, 1.773355], [6.140831, 1.263678, 1.773355], [2.403924, 2.473526, 3.450733], [2.467072, 4.87716, 3.45081], [7.381427, -2.442662, 3.671831], [7.376581, 0.075917, 3.45081], [7.439729, 2.479551, 3.450733], [2.739256, 5.716997, 12.400023], [7.104398, -0.763921, 12.400023], [6.601197, 2.758195, 12.391417], [8.611227, 1.246738, 12.61112], [3.242456, 2.194881, 12.391417], [6.90989, 1.007454, 10.720897], [1.465338, 2.000058, 10.717282], [8.378315, 2.953019, 10.717282], [2.933764, 3.945623, 10.720897], [7.381427, -2.442662, 10.659939], [8.611227, 1.246738, 8.964903], [3.18465, 2.224941, 8.966783], [2.711393, 5.658453, 8.965923], [7.13226, -0.705377, 8.965923], [6.659003, 2.728135, 8.966783], [2.934358, 3.94584, 7.211414], [4.921827, 2.476538, 7.273277], [6.909296, 1.007237, 7.211414], [1.473254, 2.002153, 7.213221], [8.370399, 2.950924, 7.213221], [7.099113, -0.765079, 5.536846], [6.598649, 2.762542, 5.536005], [8.611227, 1.246738, 5.320632], [3.245004, 2.190535, 5.536005], [2.744541, 5.718156, 5.536846], [2.525604, 0.046246, 14.491783], [7.31805, 4.90683, 14.491783], [4.924972, -0.072038, 14.487635], [7.381427, -2.442662, 14.27905], [4.918682, 5.025114, 14.487635], [3.702706, 1.250672, 16.18261], [6.156159, -1.235621, 16.176651], [3.687495, 6.188698, 16.176651], [6.140947, 3.702405, 16.18261], [3.692027, -1.212862, 16.237611], [4.921827, 2.476538, 0.017092], [4.909012, 4.927621, 0.021672], [2.447726, 0.024459, 0.02592], [7.395927, 4.928618, 0.02592], [4.934642, 0.025455, 0.021672], [6.134687, 3.695542, 1.773355], [3.692027, -1.212862, 1.713884], [3.708967, 1.257534, 1.773355], [6.163466, -1.228718, 1.777446], [3.680188, 6.181794, 1.777446], [7.322448, 4.931293, 3.45081], [4.924839, -0.041364, 3.450733], [4.921827, 2.476538, 3.667243], [4.918814, 4.994441, 3.450733], [2.521205, 0.021784, 3.45081], [5.203483, 0.797168, 12.391417], [4.64017, 4.155909, 12.391417], [1.681368, 0.293967, 12.400023], [3.692027, -1.212862, 12.61112], [8.162286, 4.659109, 12.400023], [4.445346, 5.933026, 10.717282], [6.390911, 4.464601, 10.720897], [3.452742, 0.488475, 10.720897], [5.398307, -0.97995, 10.717282], [4.921827, 2.476538, 10.651175], [3.692027, -1.212862, 8.964903], [8.103742, 4.686972, 8.965923], [5.173424, 0.739361, 8.966783], [4.67023, 4.213715, 8.966783], [1.739912, 0.266104, 8.965923], [5.396212, -0.972034, 7.213221], [7.381427, -2.442662, 7.273366], [4.447441, 5.925111, 7.213221], [6.391128, 4.464007, 7.211414], [3.452525, 0.489069, 7.211414], [4.635823, 4.153361, 5.536005], [1.680209, 0.299252, 5.536846], [3.692027, -1.212862, 5.320632], [8.163444, 4.653824, 5.536846], [5.20783, 0.799716, 5.536005]]}}, {"cell": "Σ5(100) twist boundary with one Al", "site": "in place of one Ni, 0.1 Å from site 1, with like sites only 2.27 Å apart, 10 neighbours at 2.30–2.58 Å and the next at 3.02", "energy_from_the_grain_eV": -0.106, "dft_version": "0.2.0", "k_mesh": [4, 4, 2], "energy_eV": -579215.778259744, "stress_GPa": [[1.5409, 0.0028, -0.1446], [0.0028, 1.4582, -0.2079], [-0.1446, -0.2079, -0.0819]], "total_site_moment_bohr_magnetons": 79.36, "start_made_by": "relaxation in the learned potential PET-OMat", "start_angstrom": {"symbols": ["Ni", "Ni", "Ni", "Ni", "Ni", "Ni", "Ni", "Ni", "Ni", "Ni", "Ni", "Ni", "Ni", "Ni", "Ni", "Ni", "Ni", "Ni", "Ni", "Ni", "Ni", "Ni", "Ni", "Ni", "Ni", "Ni", "Al", "Ni", "Ni", "Ni", "Ni", "Ni", "Ni", "Ni", "Ni", "Ni", "Ni", "Ni", "Ni", "Ni", "Ni", "Ni", "Ni", "Ni", "Ni", "Ni", "Ni", "Ni", "Ni", "Ni", "Ni", "Ni", "Ni", "Ni", "Ni", "Ni", "Ni", "Ni", "Ni", "Ni", "Ni", "Ni", "Ni", "Ni", "Ni", "Ni", "Ni", "Ni", "Ni", "Ni", "Ni", "Ni", "Ni", "Ni", "Ni", "Ni", "Ni", "Ni", "Ni", "Ni", "Ni", "Ni", "Ni", "Ni", "Ni", "Ni", "Ni", "Ni", "Ni", "Ni", "Ni", "Ni", "Ni", "Ni", "Ni", "Ni", "Ni", "Ni", "Ni", "Ni"], "cell": [[7.378801, -2.4596, 0.0], [2.4596, 7.378801, 0.0], [0.0, 0.0, 17.910358]], "positions": [[7.4593, 2.518156, 14.477166], [2.422841, 2.498981, 14.505294], [2.483768, 4.896296, 14.49607], [4.926939, 2.487177, 14.278605], [7.407134, 0.097531, 14.53055], [8.647429, 3.739175, 16.175188], [3.725506, 3.712939, 16.173426], [6.158613, 1.296603, 16.175647], [1.242871, 1.253071, 16.178362], [8.637594, 1.283232, 16.243129], [7.403977, -2.421839, 0.018812], [7.390521, 0.032734, 0.016103], [7.389868, 2.513618, 0.020037], [2.491303, 2.486342, 0.019264], [2.497048, 4.969261, 0.021441], [1.235156, 1.255888, 1.7736], [8.627224, 1.269857, 1.710861], [8.645806, 3.737955, 1.772404], [3.723323, 3.710692, 1.771719], [6.160695, 1.284385, 1.775395], [2.422299, 2.498828, 3.440689], [2.483514, 4.894622, 3.446805], [7.391899, -2.433359, 3.663879], [7.396217, 0.09115, 3.450588], [7.458066, 2.505859, 3.458988], [2.743695, 5.704829, 12.397352], [7.048317, -0.787789, 12.449211], [6.562302, 2.702857, 12.393843], [8.60235, 1.250924, 12.621571], [3.199057, 2.187794, 12.400955], [6.880311, 0.985412, 10.715671], [1.450731, 1.986612, 10.723566], [8.353033, 2.919504, 10.713853], [2.917573, 3.929055, 10.719058], [7.361071, -2.470638, 10.6614], [8.589963, 1.220726, 8.965389], [3.170112, 2.206889, 8.955408], [2.695174, 5.631941, 8.95992], [7.110067, -0.730035, 8.972636], [6.636297, 2.712983, 8.95958], [2.917125, 3.925729, 7.208087], [4.901468, 2.458136, 7.270919], [6.890187, 0.984607, 7.214462], [1.451243, 1.982414, 7.208532], [8.353005, 2.929143, 7.213395], [7.07561, -0.780455, 5.525544], [6.581476, 2.733541, 5.540294], [8.603163, 1.23615, 5.318859], [3.225154, 2.169874, 5.532017], [2.726233, 5.704596, 5.543226], [2.550047, 0.04723, 14.48472], [7.351288, 4.973863, 14.50936], [4.957086, -0.017379, 14.498933], [7.405171, -2.434731, 14.289493], [4.937699, 5.014047, 14.484539], [3.727842, 1.280341, 16.175562], [6.185573, -1.206099, 16.18503], [3.707048, 6.199618, 16.172793], [6.155424, 3.72083, 16.167566], [3.710498, -1.186473, 16.234195], [4.942778, 2.501397, 0.019018], [4.93083, 4.949539, 0.018638], [2.473744, 0.049936, 0.020689], [7.407748, 4.945158, 0.018328], [4.954429, 0.050179, 0.01843], [6.153419, 3.715739, 1.775851], [3.708668, -1.19003, 1.711933], [3.727461, 1.277966, 1.772065], [6.18282, -1.207911, 1.768391], [3.701081, 6.202834, 1.77618], [7.342954, 4.958811, 3.439868], [4.945054, -0.025685, 3.446398], [4.931152, 2.48455, 3.665638], [4.936393, 5.011458, 3.45215], [2.540454, 0.046693, 3.458357], [5.138345, 0.798326, 12.388656], [4.624489, 4.134923, 12.406998], [1.684431, 0.256233, 12.395761], [3.710935, -1.241862, 12.619082], [8.137687, 4.566558, 12.421621], [4.43933, 5.901338, 10.717178], [6.375433, 4.428914, 10.72602], [3.427604, 0.473091, 10.712976], [5.366734, -1.005639, 10.725109], [4.890001, 2.458293, 10.651986], [3.665587, -1.237447, 8.959523], [8.084745, 4.66523, 8.96778], [5.153025, 0.71592, 8.965518], [4.653227, 4.192919, 8.962181], [1.715589, 0.249376, 8.966848], [5.377804, -0.994464, 7.211648], [7.359155, -2.459482, 7.273615], [4.431078, 5.90728, 7.209401], [6.373633, 4.443216, 7.205722], [3.432933, 0.469516, 7.212568], [4.618726, 4.138396, 5.525323], [1.66094, 0.27787, 5.536984], [3.686295, -1.223613, 5.320123], [8.146316, 4.62686, 5.529504], [5.18437, 0.784252, 5.542725]]}, "relaxed_by_dft_angstrom": {"symbols": ["Ni", "Ni", "Ni", "Ni", "Ni", "Ni", "Ni", "Ni", "Ni", "Ni", "Ni", "Ni", "Ni", "Ni", "Ni", "Ni", "Ni", "Ni", "Ni", "Ni", "Ni", "Ni", "Ni", "Ni", "Ni", "Ni", "Al", "Ni", "Ni", "Ni", "Ni", "Ni", "Ni", "Ni", "Ni", "Ni", "Ni", "Ni", "Ni", "Ni", "Ni", "Ni", "Ni", "Ni", "Ni", "Ni", "Ni", "Ni", "Ni", "Ni", "Ni", "Ni", "Ni", "Ni", "Ni", "Ni", "Ni", "Ni", "Ni", "Ni", "Ni", "Ni", "Ni", "Ni", "Ni", "Ni", "Ni", "Ni", "Ni", "Ni", "Ni", "Ni", "Ni", "Ni", "Ni", "Ni", "Ni", "Ni", "Ni", "Ni", "Ni", "Ni", "Ni", "Ni", "Ni", "Ni", "Ni", "Ni", "Ni", "Ni", "Ni", "Ni", "Ni", "Ni", "Ni", "Ni", "Ni", "Ni", "Ni", "Ni"], "cell": [[7.378801, -2.4596, 0.0], [2.4596, 7.378801, 0.0], [0.0, 0.0, 17.910358]], "positions": [[7.46565, 2.533587, 14.470425], [2.425745, 2.504018, 14.507654], [2.488748, 4.900583, 14.497449], [4.930524, 2.493685, 14.280285], [7.408468, 0.099314, 14.540481], [8.651253, 3.741986, 16.175652], [3.729057, 3.717076, 16.173564], [6.160318, 1.306262, 16.176069], [1.246326, 1.257823, 16.181818], [8.640462, 1.290142, 16.240498], [7.406761, -2.418333, 0.020178], [7.393661, 0.037815, 0.016525], [7.392174, 2.516528, 0.020303], [2.493268, 2.490469, 0.018985], [2.499835, 4.973522, 0.021126], [1.237799, 1.259403, 1.773952], [8.629975, 1.275048, 1.710806], [8.648977, 3.741211, 1.773083], [3.726212, 3.713947, 1.770402], [6.163172, 1.287536, 1.776168], [2.425582, 2.504729, 3.438723], [2.488495, 4.896731, 3.446653], [7.394369, -2.432151, 3.663696], [7.3999, 0.093954, 3.450819], [7.461695, 2.511399, 3.460564], [2.740866, 5.703249, 12.395467], [7.034112, -0.795439, 12.453243], [6.555716, 2.68973, 12.388697], [8.597896, 1.244087, 12.619434], [3.192059, 2.178046, 12.402798], [6.876831, 0.982015, 10.707651], [1.45143, 1.981879, 10.722694], [8.350044, 2.914293, 10.70789], [2.915109, 3.927199, 10.719533], [7.355441, -2.477755, 10.660966], [8.588267, 1.215483, 8.963335], [3.16886, 2.204975, 8.953841], [2.693082, 5.626492, 8.958562], [7.108673, -0.733615, 8.973721], [6.632705, 2.710317, 8.958344], [2.913326, 3.921993, 7.205455], [4.897759, 2.455215, 7.269295], [6.889928, 0.981051, 7.213645], [1.4497, 1.977354, 7.20774], [8.350486, 2.926333, 7.214947], [7.072754, -0.783527, 5.521706], [6.579712, 2.728804, 5.541288], [8.601782, 1.233393, 5.319076], [3.222009, 2.162292, 5.52961], [2.721197, 5.702594, 5.544775], [2.557297, 0.057153, 14.486364], [7.358321, 4.98848, 14.513954], [4.966633, -0.009055, 14.505269], [7.409113, -2.429818, 14.29512], [4.941709, 5.022896, 14.48173], [3.731311, 1.285494, 16.178791], [6.187727, -1.202412, 16.191858], [3.710809, 6.203706, 16.172527], [6.15943, 3.727607, 16.166117], [3.712109, -1.178726, 16.237071], [4.945789, 2.507893, 0.01997], [4.933521, 4.954091, 0.01926], [2.475727, 0.053171, 0.022287], [7.409426, 4.947038, 0.0192], [4.957694, 0.054675, 0.019689], [6.156869, 3.718865, 1.776753], [3.711031, -1.184997, 1.712552], [3.730017, 1.282105, 1.771646], [6.185512, -1.205419, 1.767899], [3.703707, 6.206012, 1.778277], [7.345679, 4.964463, 3.439425], [4.949293, -0.02219, 3.445231], [4.933675, 2.486629, 3.664847], [4.94063, 5.014791, 3.452464], [2.54484, 0.053268, 3.461272], [5.135739, 0.794074, 12.389589], [4.617914, 4.129079, 12.409357], [1.684329, 0.242776, 12.397103], [3.715952, -1.245443, 12.615298], [8.125778, 4.543672, 12.426798], [4.437265, 5.898601, 10.715167], [6.37252, 4.422613, 10.724292], [3.425666, 0.468993, 10.712261], [5.358355, -1.014278, 10.719286], [4.883056, 2.452034, 10.649703], [3.659168, -1.241734, 8.95788], [8.08183, 4.661992, 8.966151], [5.150212, 0.712268, 8.962547], [4.650186, 4.189363, 8.960012], [1.713441, 0.245289, 8.966443], [5.375624, -0.996627, 7.211341], [7.354741, -2.461761, 7.274392], [4.427843, 5.903538, 7.208578], [6.371249, 4.439464, 7.204603], [3.430836, 0.465847, 7.213793], [4.613779, 4.13504, 5.521134], [1.657491, 0.270964, 5.538439], [3.684346, -1.225594, 5.320826], [8.142635, 4.62232, 5.529488], [5.182706, 0.780883, 5.544101]]}}, {"cell": "Σ5(100) twist boundary with one Al", "site": "in place of one Ni, 0.0 Å from site 3, with like sites only 2.43 Å apart, 12 neighbours at 2.43–2.56 Å and the next at 3.41", "energy_from_the_grain_eV": -0.046, "dft_version": "0.2.0", "k_mesh": [4, 4, 2], "energy_eV": -579215.7185893306, "stress_GPa": [[1.465, -0.0008, 0.058], [-0.0008, 1.525, 0.1718], [0.058, 0.1718, -0.0426]], "total_site_moment_bohr_magnetons": 79.29, "start_made_by": "relaxation in the learned potential PET-OMat", "start_angstrom": {"symbols": ["Ni", "Ni", "Ni", "Ni", "Ni", "Ni", "Ni", "Ni", "Ni", "Ni", "Ni", "Ni", "Ni", "Ni", "Ni", "Ni", "Ni", "Ni", "Ni", "Ni", "Ni", "Ni", "Ni", "Ni", "Ni", "Ni", "Ni", "Ni", "Ni", "Ni", "Ni", "Ni", "Ni", "Ni", "Ni", "Ni", "Ni", "Ni", "Ni", "Ni", "Ni", "Ni", "Ni", "Ni", "Ni", "Ni", "Ni", "Ni", "Ni", "Ni", "Ni", "Ni", "Ni", "Ni", "Ni", "Ni", "Ni", "Ni", "Ni", "Ni", "Ni", "Ni", "Ni", "Ni", "Ni", "Ni", "Ni", "Ni", "Ni", "Ni", "Ni", "Ni", "Ni", "Ni", "Ni", "Ni", "Ni", "Ni", "Ni", "Ni", "Ni", "Ni", "Al", "Ni", "Ni", "Ni", "Ni", "Ni", "Ni", "Ni", "Ni", "Ni", "Ni", "Ni", "Ni", "Ni", "Ni", "Ni", "Ni", "Ni"], "cell": [[7.378801, -2.4596, 0.0], [2.4596, 7.378801, 0.0], [0.0, 0.0, 17.910358]], "positions": [[7.420915, 2.449128, 14.50181], [2.379668, 2.440084, 14.493377], [2.449928, 4.855409, 14.490457], [4.908739, 2.470813, 14.283059], [7.358985, 0.053377, 14.498561], [8.612018, 3.694302, 16.171996], [3.686052, 3.668623, 16.170832], [6.124556, 1.241959, 16.175183], [1.199523, 1.212717, 16.177068], [8.597521, 1.222697, 16.233984], [7.366101, -2.463804, 0.017307], [7.354083, -0.012884, 0.017599], [7.359939, 2.468999, 0.017053], [2.458932, 2.443501, 0.016524], [2.460101, 4.924101, 0.016934], [1.204304, 1.21722, 1.769099], [8.601027, 1.225819, 1.708714], [8.614816, 3.699382, 1.773301], [3.689195, 3.670878, 1.773458], [6.126002, 1.243755, 1.76883], [2.390775, 2.450249, 3.455362], [2.453046, 4.863036, 3.448369], [7.37523, -2.450149, 3.663681], [7.366448, 0.059673, 3.442191], [7.425032, 2.455676, 3.438471], [2.758161, 5.725624, 12.413868], [7.115347, -0.748943, 12.398174], [6.618, 2.806341, 12.411798], [8.604264, 1.25527, 12.623608], [3.25889, 2.244421, 12.413521], [6.90926, 1.037866, 10.724908], [1.475968, 2.026976, 10.723979], [8.386997, 2.970899, 10.727445], [2.941166, 3.954941, 10.724545], [7.413793, -2.433005, 10.664057], [8.620733, 1.268103, 8.96573], [3.19821, 2.251636, 8.961007], [2.726089, 5.674612, 8.96466], [7.144978, -0.686602, 8.965821], [6.674619, 2.752704, 8.965893], [2.945203, 3.973145, 7.20454], [4.937035, 2.494709, 7.271695], [6.928815, 1.028637, 7.202201], [1.485294, 2.022398, 7.212643], [8.384295, 2.969498, 7.205603], [7.110934, -0.749693, 5.537098], [6.611013, 2.785772, 5.52497], [8.614878, 1.256874, 5.314353], [3.256298, 2.215615, 5.539716], [2.759627, 5.733411, 5.523802], [2.504065, -0.009072, 14.505612], [7.309967, 4.900608, 14.48819], [4.906635, -0.060053, 14.496523], [7.363742, -2.458662, 14.289834], [4.903158, 4.974536, 14.499367], [3.69356, 1.237398, 16.170514], [6.145367, -1.250882, 16.17219], [3.664936, 6.158869, 16.174556], [6.120481, 3.674144, 16.174554], [3.680043, -1.23854, 16.234861], [4.90657, 2.455905, 0.016953], [4.89474, 4.906124, 0.017379], [2.441282, 0.008895, 0.016266], [7.377593, 4.902918, 0.018101], [4.91974, 0.005073, 0.01662], [6.122104, 3.676875, 1.769676], [3.681569, -1.232774, 1.710105], [3.695589, 1.239265, 1.773567], [6.148607, -1.248338, 1.773937], [3.667754, 6.163746, 1.768859], [7.309085, 4.908711, 3.45469], [4.914202, -0.056689, 3.452267], [4.913154, 2.46841, 3.663156], [4.905891, 4.980068, 3.444176], [2.507435, -0.001927, 3.442056], [5.248386, 0.829798, 12.434689], [4.658102, 4.177654, 12.395281], [1.677724, 0.324877, 12.427485], [3.704527, -1.214409, 12.634565], [8.189256, 4.68012, 12.401585], [4.455333, 5.938342, 10.726873], [6.414764, 4.499816, 10.722422], [3.474903, 0.505112, 10.745062], [5.426088, -0.953374, 10.725538], [4.94514, 2.510218, 10.663526], [3.709846, -1.19811, 8.959586], [8.125559, 4.705768, 8.967821], [5.19451, 0.765606, 8.958912], [4.68414, 4.233535, 8.965845], [1.747744, 0.284773, 8.955881], [5.407175, -0.953002, 7.210791], [7.387279, -2.426884, 7.265682], [4.461163, 5.945548, 7.208381], [6.405857, 4.474859, 7.208441], [3.465744, 0.509828, 7.212186], [4.651186, 4.168351, 5.538383], [1.692279, 0.323462, 5.531124], [3.696326, -1.202787, 5.319968], [8.177205, 4.677245, 5.535321], [5.218393, 0.815105, 5.529536]]}, "relaxed_by_dft_angstrom": {"symbols": ["Ni", "Ni", "Ni", "Ni", "Ni", "Ni", "Ni", "Ni", "Ni", "Ni", "Ni", "Ni", "Ni", "Ni", "Ni", "Ni", "Ni", "Ni", "Ni", "Ni", "Ni", "Ni", "Ni", "Ni", "Ni", "Ni", "Ni", "Ni", "Ni", "Ni", "Ni", "Ni", "Ni", "Ni", "Ni", "Ni", "Ni", "Ni", "Ni", "Ni", "Ni", "Ni", "Ni", "Ni", "Ni", "Ni", "Ni", "Ni", "Ni", "Ni", "Ni", "Ni", "Ni", "Ni", "Ni", "Ni", "Ni", "Ni", "Ni", "Ni", "Ni", "Ni", "Ni", "Ni", "Ni", "Ni", "Ni", "Ni", "Ni", "Ni", "Ni", "Ni", "Ni", "Ni", "Ni", "Ni", "Ni", "Ni", "Ni", "Ni", "Ni", "Ni", "Al", "Ni", "Ni", "Ni", "Ni", "Ni", "Ni", "Ni", "Ni", "Ni", "Ni", "Ni", "Ni", "Ni", "Ni", "Ni", "Ni", "Ni"], "cell": [[7.378801, -2.4596, 0.0], [2.4596, 7.378801, 0.0], [0.0, 0.0, 17.910358]], "positions": [[7.420135, 2.445794, 14.503591], [2.37846, 2.429739, 14.493722], [2.450817, 4.849383, 14.489141], [4.907289, 2.468152, 14.283099], [7.360399, 0.050899, 14.501741], [8.61176, 3.691001, 16.171866], [3.684353, 3.664518, 16.170755], [6.124835, 1.240008, 16.176552], [1.197789, 1.20738, 16.178043], [8.598466, 1.218617, 16.233973], [7.365354, -2.466899, 0.017418], [7.352758, -0.015994, 0.017685], [7.359322, 2.466916, 0.016884], [2.457725, 2.440232, 0.016779], [2.458469, 4.921153, 0.01765], [1.202613, 1.214127, 1.769546], [8.599753, 1.221922, 1.708478], [8.613517, 3.696632, 1.773353], [3.687733, 3.667836, 1.773882], [6.124432, 1.241194, 1.767624], [2.388024, 2.445892, 3.456972], [2.451608, 4.86034, 3.449177], [7.374549, -2.453527, 3.662719], [7.363601, 0.056085, 3.441318], [7.423968, 2.451068, 3.437063], [2.756934, 5.729727, 12.415195], [7.113844, -0.74134, 12.399033], [6.620637, 2.81303, 12.413376], [8.605102, 1.257901, 12.622418], [3.257598, 2.259027, 12.412902], [6.912374, 1.042773, 10.727362], [1.475896, 2.030153, 10.724527], [8.385667, 2.976574, 10.726472], [2.940771, 3.960248, 10.720661], [7.415948, -2.427456, 10.664118], [8.621037, 1.272115, 8.964623], [3.197683, 2.2564, 8.957746], [2.727073, 5.67775, 8.963271], [7.14545, -0.682735, 8.96496], [6.675404, 2.755993, 8.963961], [2.946753, 3.976407, 7.204188], [4.939971, 2.496858, 7.270708], [6.930336, 1.030549, 7.20025], [1.48605, 2.026133, 7.212787], [8.384599, 2.971774, 7.204467], [7.112801, -0.748301, 5.537834], [6.612291, 2.789902, 5.523344], [8.615591, 1.257869, 5.315051], [3.260001, 2.218618, 5.539883], [2.761729, 5.733869, 5.523196], [2.503079, -0.018668, 14.508505], [7.309218, 4.89489, 14.487586], [4.910625, -0.061835, 14.49669], [7.363358, -2.461255, 14.290383], [4.902564, 4.96697, 14.504245], [3.692661, 1.232654, 16.169481], [6.145549, -1.254121, 16.170874], [3.664239, 6.154542, 16.175912], [6.119644, 3.671481, 16.176378], [3.680347, -1.243394, 16.235372], [4.904979, 2.451818, 0.016811], [4.8932, 4.902091, 0.018234], [2.440502, 0.005824, 0.015951], [7.377697, 4.90061, 0.019027], [4.918829, 0.001633, 0.015543], [6.121029, 3.674178, 1.769342], [3.680352, -1.236209, 1.709846], [3.693653, 1.235983, 1.772808], [6.14727, -1.251019, 1.77474], [3.665987, 6.161036, 1.768171], [7.306821, 4.904378, 3.456779], [4.911884, -0.059162, 3.452308], [4.912536, 2.465182, 3.661773], [4.904108, 4.976926, 3.442085], [2.505457, -0.006004, 3.441281], [5.247126, 0.838377, 12.437804], [4.659652, 4.185578, 12.395962], [1.673627, 0.334266, 12.434031], [3.707448, -1.208996, 12.636171], [8.191097, 4.688835, 12.400194], [4.449793, 5.937355, 10.727307], [6.412872, 4.505222, 10.722054], [3.47442, 0.507239, 10.747855], [5.43125, -0.951817, 10.724868], [4.949182, 2.516137, 10.663684], [3.710707, -1.19589, 8.957213], [8.125783, 4.709065, 8.967079], [5.197211, 0.770205, 8.957504], [4.686078, 4.235615, 8.963738], [1.746312, 0.286794, 8.952076], [5.409617, -0.950838, 7.212261], [7.388975, -2.42464, 7.265197], [4.462578, 5.94653, 7.208562], [6.407336, 4.476957, 7.206489], [3.466254, 0.512018, 7.211059], [4.652667, 4.17116, 5.538749], [1.695295, 0.326429, 5.531588], [3.697318, -1.201696, 5.32069], [8.181385, 4.678565, 5.535851], [5.219865, 0.814531, 5.528272]]}}], "run_times": ["r²SCAN equation of state in the DFT code (1 atoms): 30 s on 16 vCPUs (AMD EPYC).", "vibrations with the learned potential PET-OMat (108 atoms): 71 s on 16 vCPUs (AMD EPYC).", "search for sites, and vibrations, with the learned potential PET-OMat, 4 runs (88 to 108 atoms): 97 to 231 s each on 16 vCPUs (AMD EPYC, Intel Xeon).", "r²SCAN relaxation, 4 runs (100 to 108 atoms): 260 to 907 s each on 16 vCPUs (AMD EPYC, Intel Xeon).", "search for the boundary's structure with the learned potential PET-OMat, 3 runs (88 to 100 atoms): 43 to 80 s each on 16 vCPUs (AMD EPYC, Intel Xeon).", "r²SCAN relaxation, 10 runs (88 to 100 atoms): 182 to 2,436 s each on 60 vCPUs (AMD EPYC, Intel Xeon)."]}